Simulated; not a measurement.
{"material": "Zn in Ir at 900 K", "family": "solutes at the grain boundaries of liners, plugs and other chip metals", "design": {"metal": "Ir", "solute": "Zn", "kelvin": 900}, "subject": "A solute's segregation to high-angle grain boundaries of a metal", "method": "The DFT code: r²SCAN with PAW at 420 eV and Gaussian smearing of 0.2 eV, extrapolated to none, with spin where the host is Co, and a starting spin on solutes that may keep one. One solute lies in a crystal of 96 to 128 atoms, or at one of three high-angle boundaries in a periodic bicrystal of 80 to 112. The learned potential PET-OMat (or PET-MAD, for Ti, and for O and F in Co, Mo and W) picks up to four sites at each, and DFT relaxes them. The boundaries' widths, the harmonic vibrations and the thermal expansion come from such a potential. White and Coghlan's isotherm combines the sites. Each energy is corrected, from DFT's stress, for the strain that the cell would release if the grain could swell or the boundary widen. The boundary's stiffness is the potential's.", "check_against_measurements": {"summary": "No usable free energy of one solute was found measured in any of these metals, so the checks are on others. On fourteen pairs in Cu, Ni, Al, Pt and Nb, the change between two solutes was 0.28 eV off, against 0.46 for predicting no change, and on ten in Fe it was 0.55 against 0.35, mostly since P and S were 1.1 and 0.7 eV too strong, with nearly every large change in the right direction. The measured values were about 0.6 of ours, so the error grows with the strength. Four pairs in hcp metals were checked, which is too few for a verdict. Ca and Y in Mg (−0.37 and −0.25 eV) were near the −0.32 and −0.27 that we derived from single boundaries' profiles (Mouhib 2024, whose own value from the peak is about −0.16, and Robson 2016). Co and Cr in Zr were too strong by 1.2 and 0.5 eV, against tracer diffusion's −0.07 and 0 (Corvalán Moya 2007), and the cause is unchecked. In an as-grown Ru film, which needn't be at equilibrium, one impurity that segregates in our calculation wasn't enriched at the boundaries (Wang and co-workers). Nothing checks the deepest site or the added volume, and the clean boundaries' energies, which the reports print, failed a check against hot metals, by threefold in W and Mo.", "properties": {"free energy of segregation to the boundaries": {"bar": "unchecked", "least_change_taken_as_resolved": "0.7 eV"}}, "failed": {"a clean boundary's energy": "an error in a change of 0.60 in the logarithm, against a bar of 0.30 and 0.50 for predicting no change"}}, "limits": "Three ordered boundaries stand for a polycrystal's. The sites fill independently, so solutes neither attract nor repel one another, beyond their own images 5 to 10 Å away. Whether the solute would dissolve or precipitate isn't tested. A site is set aside if the boundary rebuilds around it and stays so without the solute. In the small cell one grain can slide about 1 Å towards a solute. Such sites are kept, and their number is rough. A solute with no preference comes out near −0.05 eV, since the sites that are counted can make several monolayers. The boundaries in Ti, hcp Co and Au include twins or other boundaries of low energy, since some that are more general rebuild in the potential. r²SCAN in the DFT code gives hcp Co a fault of −75 mJ/m², against a measured 27 (Korner 1983), and magnetises Pd, which is held nonmagnetic here. The causes are unchecked. A solute with spin starts from one state in each cell, and no lower one is sought. In test cells of non-magnetic metals, of which only Cu's had a grain boundary, other starts lowered none by more than 0.13 eV, except Co in Au (0.7 eV). At the twist boundaries of Ti and hcp Co, the k-mesh lacks some of the cell's symmetry along its long axis, which the DFT code may warn of. The effect wasn't measured.", "values": [{"property": "volume that one dissolved atom adds", "value": -0.582, "unit": "Å³"}, {"property": "free energy of segregation to the boundaries", "value": -0.262, "unit": "eV"}, {"property": "segregation energy at the deepest site that was calculated", "value": -0.482, "unit": "eV"}], "free_energy_of_segregation_eV_by_kelvin": {"400": -0.296, "500": -0.287, "600": -0.279, "700": -0.272, "800": -0.266, "900": -0.262}, "report": "Ir is fcc here, with a = 3.844 Å and a bulk modulus of 377 GPa.\nIn the grain, Zn (in place of one Ir, 12 neighbours at 2.72 Å and the next at 3.83) changes the volume by -0.58 Å³, or -4% of one Ir atom's. The learned potential PET-OMat relaxed that cell, and r²SCAN relaxed it further.\nThe energy to move one Zn from the grain to each site, without vibrations, so that a negative one attracts it. The learned potential PET-OMat picked and first relaxed these sites, and r²SCAN in the DFT code relaxed them further wherever its forces asked for that. A site's number names a place in that clean boundary, and is the same for every solute in this metal. Its count can take in other sites that are nearly alike.\n  Σ5(210) tilt, clean 1.67 J/m² at 0 K:\n    -0.48 eV, counted as 6.1 sites/nm² (in place of one Ir, 0.1 Å from site 2, 10 neighbours at 2.41–2.97 Å and the next at 3.66)\n    -0.37 eV, counted as 6.1 sites/nm² (in place of one Ir, 0.1 Å from site 1, 10 neighbours at 2.42–3.01 Å and the next at 3.62)\n    -0.27 eV, counted as 6.1 sites/nm² (in place of one Ir, 0.0 Å from site 3, 12 neighbours at 2.79–2.93 Å and the next at 3.84)\n  Σ9(221) tilt, clean 1.33 J/m² at 0 K:\n    -0.19 eV, counted as 9.0 sites/nm² (in place of one Ir, 0.0 Å from site 2, with like sites only 2.72 Å apart, 10 neighbours at 2.55–2.77 Å and the next at 3.33)\n    -0.11 eV, counted as 9.0 sites/nm² (in place of one Ir, 0.1 Å from site 6, with like sites only 2.70 Å apart, 12 neighbours at 2.67–2.76 Å and the next at 3.78)\n    -0.06 eV, counted as 9.0 sites/nm² (in place of one Ir, 0.1 Å from site 4, with like sites only 2.72 Å apart, 11 neighbours at 2.66–2.83 Å and the next at 3.73)\n  Σ5(100) twist, clean 1.35 J/m² at 0 K:\n    -0.32 eV, counted as 5.4 sites/nm² (in place of one Ir, 0.0 Å from site 2, 12 neighbours at 2.77–2.87 Å and the next at 3.84)\n    -0.30 eV, counted as 21.7 sites/nm² (in place of one Ir, 0.0 Å from site 1, with like sites only 2.50 Å apart, 10 neighbours at 2.49–2.79 Å and the next at 3.44)\n    -0.06 eV, counted as 21.7 sites/nm² (in place of one Ir, 0.0 Å from site 3, with like sites only 2.70 Å apart, 12 neighbours at 2.65–2.87 Å and the next at 3.76)\nTo the three boundaries together, at 900 K and a quarter of a monolayer, the free energy of segregation is -0.26 eV. It would be -0.35 without the vibrations and thermal expansion, which are the learned potential's, on the structures that it relaxed.", "cells": [{"cell": "clean grain", "k_mesh": [6, 6, 6], "energy_eV": -1290461.7079003535, "stress_GPa": [[-0.1337, -0.0, -0.0], [-0.0, -0.1337, 0.0], [-0.0, 0.0, -0.1337]], "total_site_moment_bohr_magnetons": 0.0, "start_made_by": "the ideal lattice", "start_angstrom": {"symbols": ["Ir", "Ir", "Ir", "Ir", "Ir", "Ir", "Ir", "Ir", "Ir", "Ir", "Ir", "Ir", "Ir", "Ir", "Ir", "Ir", "Ir", "Ir", "Ir", "Ir", "Ir", "Ir", "Ir", "Ir", "Ir", "Ir", "Ir", "Ir", "Ir", "Ir", "Ir", "Ir", "Ir", "Ir", "Ir", "Ir", "Ir", "Ir", "Ir", "Ir", "Ir", "Ir", "Ir", "Ir", "Ir", "Ir", "Ir", "Ir", "Ir", "Ir", "Ir", "Ir", "Ir", "Ir", "Ir", "Ir", "Ir", "Ir", "Ir", "Ir", "Ir", "Ir", "Ir", "Ir", "Ir", "Ir", "Ir", "Ir", "Ir", "Ir", "Ir", "Ir", "Ir", "Ir", "Ir", "Ir", "Ir", "Ir", "Ir", "Ir", "Ir", "Ir", "Ir", "Ir", "Ir", "Ir", "Ir", "Ir", "Ir", "Ir", "Ir", "Ir", "Ir", "Ir", "Ir", "Ir", "Ir", "Ir", "Ir", "Ir", "Ir", "Ir", "Ir", "Ir", "Ir", "Ir", "Ir", "Ir"], "cell": [[11.5329, 0.0, 0.0], [0.0, 11.5329, 0.0], [0.0, 0.0, 11.5329]], "positions": [[0.0, 0.0, 0.0], [0.0, 1.92215, 1.92215], [1.92215, 0.0, 1.92215], [1.92215, 1.92215, 0.0], [0.0, 0.0, 3.8443], [0.0, 1.92215, 5.76645], [1.92215, 0.0, 5.76645], [1.92215, 1.92215, 3.8443], [0.0, 0.0, 7.6886], [0.0, 1.92215, 9.61075], [1.92215, 0.0, 9.61075], [1.92215, 1.92215, 7.6886], [0.0, 3.8443, 0.0], [0.0, 5.76645, 1.92215], [1.92215, 3.8443, 1.92215], [1.92215, 5.76645, 0.0], [0.0, 3.8443, 3.8443], [0.0, 5.76645, 5.76645], [1.92215, 3.8443, 5.76645], [1.92215, 5.76645, 3.8443], [0.0, 3.8443, 7.6886], [0.0, 5.76645, 9.61075], [1.92215, 3.8443, 9.61075], [1.92215, 5.76645, 7.6886], [0.0, 7.6886, 0.0], [0.0, 9.61075, 1.92215], [1.92215, 7.6886, 1.92215], [1.92215, 9.61075, 0.0], [0.0, 7.6886, 3.8443], [0.0, 9.61075, 5.76645], [1.92215, 7.6886, 5.76645], [1.92215, 9.61075, 3.8443], [0.0, 7.6886, 7.6886], [0.0, 9.61075, 9.61075], [1.92215, 7.6886, 9.61075], [1.92215, 9.61075, 7.6886], [3.8443, 0.0, 0.0], [3.8443, 1.92215, 1.92215], [5.76645, 0.0, 1.92215], [5.76645, 1.92215, 0.0], [3.8443, 0.0, 3.8443], [3.8443, 1.92215, 5.76645], [5.76645, 0.0, 5.76645], [5.76645, 1.92215, 3.8443], [3.8443, 0.0, 7.6886], [3.8443, 1.92215, 9.61075], [5.76645, 0.0, 9.61075], [5.76645, 1.92215, 7.6886], [3.8443, 3.8443, 0.0], [3.8443, 5.76645, 1.92215], [5.76645, 3.8443, 1.92215], [5.76645, 5.76645, 0.0], [3.8443, 3.8443, 3.8443], [3.8443, 5.76645, 5.76645], [5.76645, 3.8443, 5.76645], [5.76645, 5.76645, 3.8443], [3.8443, 3.8443, 7.6886], [3.8443, 5.76645, 9.61075], [5.76645, 3.8443, 9.61075], [5.76645, 5.76645, 7.6886], [3.8443, 7.6886, 0.0], [3.8443, 9.61075, 1.92215], [5.76645, 7.6886, 1.92215], [5.76645, 9.61075, 0.0], [3.8443, 7.6886, 3.8443], [3.8443, 9.61075, 5.76645], [5.76645, 7.6886, 5.76645], [5.76645, 9.61075, 3.8443], [3.8443, 7.6886, 7.6886], [3.8443, 9.61075, 9.61075], [5.76645, 7.6886, 9.61075], [5.76645, 9.61075, 7.6886], [7.6886, 0.0, 0.0], [7.6886, 1.92215, 1.92215], [9.61075, 0.0, 1.92215], [9.61075, 1.92215, 0.0], [7.6886, 0.0, 3.8443], [7.6886, 1.92215, 5.76645], [9.61075, 0.0, 5.76645], [9.61075, 1.92215, 3.8443], [7.6886, 0.0, 7.6886], [7.6886, 1.92215, 9.61075], [9.61075, 0.0, 9.61075], [9.61075, 1.92215, 7.6886], [7.6886, 3.8443, 0.0], [7.6886, 5.76645, 1.92215], [9.61075, 3.8443, 1.92215], [9.61075, 5.76645, 0.0], [7.6886, 3.8443, 3.8443], [7.6886, 5.76645, 5.76645], [9.61075, 3.8443, 5.76645], [9.61075, 5.76645, 3.8443], [7.6886, 3.8443, 7.6886], [7.6886, 5.76645, 9.61075], [9.61075, 3.8443, 9.61075], [9.61075, 5.76645, 7.6886], [7.6886, 7.6886, 0.0], [7.6886, 9.61075, 1.92215], [9.61075, 7.6886, 1.92215], [9.61075, 9.61075, 0.0], [7.6886, 7.6886, 3.8443], [7.6886, 9.61075, 5.76645], [9.61075, 7.6886, 5.76645], [9.61075, 9.61075, 3.8443], [7.6886, 7.6886, 7.6886], [7.6886, 9.61075, 9.61075], [9.61075, 7.6886, 9.61075], [9.61075, 9.61075, 7.6886]]}, "relaxed_by_dft_angstrom": {"symbols": ["Ir", "Ir", "Ir", "Ir", "Ir", "Ir", "Ir", "Ir", "Ir", "Ir", "Ir", "Ir", "Ir", "Ir", "Ir", "Ir", "Ir", "Ir", "Ir", "Ir", "Ir", "Ir", "Ir", "Ir", "Ir", "Ir", "Ir", "Ir", "Ir", "Ir", "Ir", "Ir", "Ir", "Ir", "Ir", "Ir", "Ir", "Ir", "Ir", "Ir", "Ir", "Ir", "Ir", "Ir", "Ir", "Ir", "Ir", "Ir", "Ir", "Ir", "Ir", "Ir", "Ir", "Ir", "Ir", "Ir", "Ir", "Ir", "Ir", "Ir", "Ir", "Ir", "Ir", "Ir", "Ir", "Ir", "Ir", "Ir", "Ir", "Ir", "Ir", "Ir", "Ir", "Ir", "Ir", "Ir", "Ir", "Ir", "Ir", "Ir", "Ir", "Ir", "Ir", "Ir", "Ir", "Ir", "Ir", "Ir", "Ir", "Ir", "Ir", "Ir", "Ir", "Ir", "Ir", "Ir", "Ir", "Ir", "Ir", "Ir", "Ir", "Ir", "Ir", "Ir", "Ir", "Ir", "Ir", "Ir"], "cell": [[11.5329, 0.0, 0.0], [0.0, 11.5329, 0.0], [0.0, 0.0, 11.5329]], "positions": [[-0.0, -0.0, -0.0], [-0.0, 1.92215, 1.92215], [1.92215, -0.0, 1.92215], [1.92215, 1.92215, -0.0], [-0.0, -0.0, 3.8443], [-0.0, 1.92215, 5.76645], [1.92215, -0.0, 5.76645], [1.92215, 1.92215, 3.8443], [-0.0, -0.0, 7.6886], [-0.0, 1.92215, 9.61075], [1.92215, -0.0, 9.61075], [1.92215, 1.92215, 7.6886], [-0.0, 3.8443, -0.0], [-0.0, 5.76645, 1.92215], [1.92215, 3.8443, 1.92215], [1.92215, 5.76645, -0.0], [-0.0, 3.8443, 3.8443], [-0.0, 5.76645, 5.76645], [1.92215, 3.8443, 5.76645], [1.92215, 5.76645, 3.8443], [-0.0, 3.8443, 7.6886], [-0.0, 5.76645, 9.61075], [1.92215, 3.8443, 9.61075], [1.92215, 5.76645, 7.6886], [-0.0, 7.6886, -0.0], [-0.0, 9.61075, 1.92215], [1.92215, 7.6886, 1.92215], [1.92215, 9.61075, -0.0], [-0.0, 7.6886, 3.8443], [-0.0, 9.61075, 5.76645], [1.92215, 7.6886, 5.76645], [1.92215, 9.61075, 3.8443], [-0.0, 7.6886, 7.6886], [-0.0, 9.61075, 9.61075], [1.92215, 7.6886, 9.61075], [1.92215, 9.61075, 7.6886], [3.8443, -0.0, -0.0], [3.8443, 1.92215, 1.92215], [5.76645, -0.0, 1.92215], [5.76645, 1.92215, -0.0], [3.8443, -0.0, 3.8443], [3.8443, 1.92215, 5.76645], [5.76645, -0.0, 5.76645], [5.76645, 1.92215, 3.8443], [3.8443, -0.0, 7.6886], [3.8443, 1.92215, 9.61075], [5.76645, -0.0, 9.61075], [5.76645, 1.92215, 7.6886], [3.8443, 3.8443, -0.0], [3.8443, 5.76645, 1.92215], [5.76645, 3.8443, 1.92215], [5.76645, 5.76645, -0.0], [3.8443, 3.8443, 3.8443], [3.8443, 5.76645, 5.76645], [5.76645, 3.8443, 5.76645], [5.76645, 5.76645, 3.8443], [3.8443, 3.8443, 7.6886], [3.8443, 5.76645, 9.61075], [5.76645, 3.8443, 9.61075], [5.76645, 5.76645, 7.6886], [3.8443, 7.6886, -0.0], [3.8443, 9.61075, 1.92215], [5.76645, 7.6886, 1.92215], [5.76645, 9.61075, -0.0], [3.8443, 7.6886, 3.8443], [3.8443, 9.61075, 5.76645], [5.76645, 7.6886, 5.76645], [5.76645, 9.61075, 3.8443], [3.8443, 7.6886, 7.6886], [3.8443, 9.61075, 9.61075], [5.76645, 7.6886, 9.61075], [5.76645, 9.61075, 7.6886], [7.6886, -0.0, -0.0], [7.6886, 1.92215, 1.92215], [9.61075, -0.0, 1.92215], [9.61075, 1.92215, -0.0], [7.6886, -0.0, 3.8443], [7.6886, 1.92215, 5.76645], [9.61075, -0.0, 5.76645], [9.61075, 1.92215, 3.8443], [7.6886, -0.0, 7.6886], [7.6886, 1.92215, 9.61075], [9.61075, -0.0, 9.61075], [9.61075, 1.92215, 7.6886], [7.6886, 3.8443, -0.0], [7.6886, 5.76645, 1.92215], [9.61075, 3.8443, 1.92215], [9.61075, 5.76645, -0.0], [7.6886, 3.8443, 3.8443], [7.6886, 5.76645, 5.76645], [9.61075, 3.8443, 5.76645], [9.61075, 5.76645, 3.8443], [7.6886, 3.8443, 7.6886], [7.6886, 5.76645, 9.61075], [9.61075, 3.8443, 9.61075], [9.61075, 5.76645, 7.6886], [7.6886, 7.6886, -0.0], [7.6886, 9.61075, 1.92215], [9.61075, 7.6886, 1.92215], [9.61075, 9.61075, -0.0], [7.6886, 7.6886, 3.8443], [7.6886, 9.61075, 5.76645], [9.61075, 7.6886, 5.76645], [9.61075, 9.61075, 3.8443], [7.6886, 7.6886, 7.6886], [7.6886, 9.61075, 9.61075], [9.61075, 7.6886, 9.61075], [9.61075, 9.61075, 7.6886]]}}, {"cell": "grain with one Zn", "site": "in place of one Ir, 12 neighbours at 2.72 Å and the next at 3.83", "energy_from_the_grain_eV": 0.0, "k_mesh": [6, 6, 6], "energy_eV": -1281838.8605079276, "stress_GPa": [[0.0095, -0.0, -0.0], [-0.0, 0.0095, -0.0], [-0.0, -0.0, 0.0095]], "total_site_moment_bohr_magnetons": 0.0, "start_made_by": "relaxation in the learned potential PET-OMat", "start_angstrom": {"symbols": ["Zn", "Ir", "Ir", "Ir", "Ir", "Ir", "Ir", "Ir", "Ir", "Ir", "Ir", "Ir", "Ir", "Ir", "Ir", "Ir", "Ir", "Ir", "Ir", "Ir", "Ir", "Ir", "Ir", "Ir", "Ir", "Ir", "Ir", "Ir", "Ir", "Ir", "Ir", "Ir", "Ir", "Ir", "Ir", "Ir", "Ir", "Ir", "Ir", "Ir", "Ir", "Ir", "Ir", "Ir", "Ir", "Ir", "Ir", "Ir", "Ir", "Ir", "Ir", "Ir", "Ir", "Ir", "Ir", "Ir", "Ir", "Ir", "Ir", "Ir", "Ir", "Ir", "Ir", "Ir", "Ir", "Ir", "Ir", "Ir", "Ir", "Ir", "Ir", "Ir", "Ir", "Ir", "Ir", "Ir", "Ir", "Ir", "Ir", "Ir", "Ir", "Ir", "Ir", "Ir", "Ir", "Ir", "Ir", "Ir", "Ir", "Ir", "Ir", "Ir", "Ir", "Ir", "Ir", "Ir", "Ir", "Ir", "Ir", "Ir", "Ir", "Ir", "Ir", "Ir", "Ir", "Ir", "Ir", "Ir"], "cell": [[11.5329, 0.0, 0.0], [0.0, 11.5329, 0.0], [0.0, 0.0, 11.5329]], "positions": [[0.001142, 0.002503, 0.005775], [0.001142, 1.931047, 1.934318], [1.929685, 0.002503, 1.934318], [1.929685, 1.931047, 0.005775], [0.001142, 0.002503, 3.83366], [0.001142, 1.924676, 5.772225], [1.923315, 0.002503, 5.772225], [1.923368, 1.92473, 3.849984], [0.001142, 0.002503, 7.71079], [0.001142, 1.931047, 9.610132], [1.929685, 0.002503, 9.610132], [1.923368, 1.92473, 7.694466], [0.001142, 3.830388, 0.005775], [0.001142, 5.768953, 1.927948], [1.923368, 3.846712, 1.928001], [1.923315, 5.768953, 0.005775], [0.001142, 3.847937, 3.851209], [0.001142, 5.768953, 5.772225], [1.925779, 3.847794, 5.772225], [1.925779, 5.768953, 3.851066], [0.001142, 3.847937, 7.693241], [0.001142, 5.768953, 9.616502], [1.923368, 3.846712, 9.616449], [1.925779, 5.768953, 7.693384], [0.001142, 7.707518, 0.005775], [0.001142, 9.60686, 1.934318], [1.923368, 7.691195, 1.928001], [1.929685, 9.60686, 0.005775], [0.001142, 7.689969, 3.851209], [0.001142, 9.61323, 5.772225], [1.925779, 7.690112, 5.772225], [1.923368, 9.613177, 3.849984], [0.001142, 7.689969, 7.693241], [0.001142, 9.60686, 9.610132], [1.923368, 7.691195, 9.616449], [1.923368, 9.613177, 7.694466], [3.829027, 0.002503, 0.005775], [3.84535, 1.92473, 1.928001], [5.767592, 0.002503, 1.927948], [5.767592, 1.924676, 0.005775], [3.846576, 0.002503, 3.851209], [3.846433, 1.92714, 5.772225], [5.767592, 0.002503, 5.772225], [5.767592, 1.92714, 3.851066], [3.846576, 0.002503, 7.693241], [3.84535, 1.92473, 9.616449], [5.767592, 0.002503, 9.616502], [5.767592, 1.92714, 7.693384], [3.846576, 3.847937, 0.005775], [3.846433, 5.768953, 1.930412], [5.767592, 3.847794, 1.930412], [5.767592, 5.768953, 0.005775], [3.844692, 3.846053, 3.849325], [3.846923, 5.768953, 5.772225], [5.767592, 3.848284, 5.772225], [5.767592, 5.768953, 3.851556], [3.844692, 3.846053, 7.695125], [3.846433, 5.768953, 9.614038], [5.767592, 3.847794, 9.614038], [5.767592, 5.768953, 7.692894], [3.846576, 7.689969, 0.005775], [3.84535, 9.613177, 1.928001], [5.767592, 7.690112, 1.930412], [5.767592, 9.61323, 0.005775], [3.844692, 7.691853, 3.849325], [3.846433, 9.610766, 5.772225], [5.767592, 7.689622, 5.772225], [5.767592, 9.610766, 3.851066], [3.844692, 7.691853, 7.695125], [3.84535, 9.613177, 9.616449], [5.767592, 7.690112, 9.614038], [5.767592, 9.610766, 7.693384], [7.706157, 0.002503, 0.005775], [7.689833, 1.92473, 1.928001], [9.605498, 0.002503, 1.934318], [9.605498, 1.931047, 0.005775], [7.688608, 0.002503, 3.851209], [7.688751, 1.92714, 5.772225], [9.611869, 0.002503, 5.772225], [9.611815, 1.92473, 3.849984], [7.688608, 0.002503, 7.693241], [7.689833, 1.92473, 9.616449], [9.605498, 0.002503, 9.610132], [9.611815, 1.92473, 7.694466], [7.688608, 3.847937, 0.005775], [7.688751, 5.768953, 1.930412], [9.611815, 3.846712, 1.928001], [9.611869, 5.768953, 0.005775], [7.690492, 3.846053, 3.849325], [7.688261, 5.768953, 5.772225], [9.609405, 3.847794, 5.772225], [9.609405, 5.768953, 3.851066], [7.690492, 3.846053, 7.695125], [7.688751, 5.768953, 9.614038], [9.611815, 3.846712, 9.616449], [9.609405, 5.768953, 7.693384], [7.688608, 7.689969, 0.005775], [7.689833, 9.613177, 1.928001], [9.611815, 7.691195, 1.928001], [9.605498, 9.60686, 0.005775], [7.690492, 7.691853, 3.849325], [7.688751, 9.610766, 5.772225], [9.609405, 7.690112, 5.772225], [9.611815, 9.613177, 3.849984], [7.690492, 7.691853, 7.695125], [7.689833, 9.613177, 9.616449], [9.611815, 7.691195, 9.616449], [9.611815, 9.613177, 7.694466]]}, "relaxed_by_dft_angstrom": {"symbols": ["Zn", "Ir", "Ir", "Ir", "Ir", "Ir", "Ir", "Ir", "Ir", "Ir", "Ir", "Ir", "Ir", "Ir", "Ir", "Ir", "Ir", "Ir", "Ir", "Ir", "Ir", "Ir", "Ir", "Ir", "Ir", "Ir", "Ir", "Ir", "Ir", "Ir", "Ir", "Ir", "Ir", "Ir", "Ir", "Ir", "Ir", "Ir", "Ir", "Ir", "Ir", "Ir", "Ir", "Ir", "Ir", "Ir", "Ir", "Ir", "Ir", "Ir", "Ir", "Ir", "Ir", "Ir", "Ir", "Ir", "Ir", "Ir", "Ir", "Ir", "Ir", "Ir", "Ir", "Ir", "Ir", "Ir", "Ir", "Ir", "Ir", "Ir", "Ir", "Ir", "Ir", "Ir", "Ir", "Ir", "Ir", "Ir", "Ir", "Ir", "Ir", "Ir", "Ir", "Ir", "Ir", "Ir", "Ir", "Ir", "Ir", "Ir", "Ir", "Ir", "Ir", "Ir", "Ir", "Ir", "Ir", "Ir", "Ir", "Ir", "Ir", "Ir", "Ir", "Ir", "Ir", "Ir", "Ir", "Ir"], "cell": [[11.5329, 0.0, 0.0], [0.0, 11.5329, 0.0], [0.0, 0.0, 11.5329]], "positions": [[0.001142, 0.002503, 0.005775], [0.001142, 1.927138, 1.930409], [1.925776, 0.002503, 1.930409], [1.925776, 1.927138, 0.005775], [0.001142, 0.002503, 3.835612], [0.001142, 1.923911, 5.772225], [1.92255, 0.002503, 5.772225], [1.923702, 1.925063, 3.848427], [0.001142, 0.002503, 7.708838], [0.001142, 1.927138, 9.614041], [1.925776, 0.002503, 9.614041], [1.923702, 1.925063, 7.696023], [0.001142, 3.83234, 0.005775], [0.001142, 5.768953, 1.927183], [1.923702, 3.845156, 1.928335], [1.92255, 5.768953, 0.005775], [0.001142, 3.850559, 3.85383], [0.001142, 5.768953, 5.772225], [1.926014, 3.847484, 5.772225], [1.926014, 5.768953, 3.850756], [0.001142, 3.850559, 7.69062], [0.001142, 5.768953, 9.617267], [1.923702, 3.845156, 9.616115], [1.926014, 5.768953, 7.693694], [0.001142, 7.705566, 0.005775], [0.001142, 9.610769, 1.930409], [1.923702, 7.692751, 1.928335], [1.925776, 9.610769, 0.005775], [0.001142, 7.687348, 3.85383], [0.001142, 9.613995, 5.772225], [1.926014, 7.690422, 5.772225], [1.923702, 9.612843, 3.848427], [0.001142, 7.687348, 7.69062], [0.001142, 9.610769, 9.614041], [1.923702, 7.692751, 9.616115], [1.923702, 9.612843, 7.696023], [3.830979, 0.002503, 0.005775], [3.843794, 1.925063, 1.928335], [5.767592, 0.002503, 1.927183], [5.767592, 1.923911, 0.005775], [3.849197, 0.002503, 3.85383], [3.846123, 1.927375, 5.772225], [5.767592, 0.002503, 5.772225], [5.767592, 1.927375, 3.850756], [3.849197, 0.002503, 7.69062], [3.843794, 1.925063, 9.616115], [5.767592, 0.002503, 9.617267], [5.767592, 1.927375, 7.693694], [3.849197, 3.850559, 0.005775], [3.846123, 5.768953, 1.930647], [5.767592, 3.847484, 1.930647], [5.767592, 5.768953, 0.005775], [3.844322, 3.845683, 3.848955], [3.846491, 5.768953, 5.772225], [5.767592, 3.847852, 5.772225], [5.767592, 5.768953, 3.851124], [3.844322, 3.845683, 7.695495], [3.846123, 5.768953, 9.613803], [5.767592, 3.847484, 9.613803], [5.767592, 5.768953, 7.693326], [3.849197, 7.687348, 0.005775], [3.843794, 9.612843, 1.928335], [5.767592, 7.690422, 1.930647], [5.767592, 9.613995, 0.005775], [3.844322, 7.692223, 3.848955], [3.846123, 9.610531, 5.772225], [5.767592, 7.690054, 5.772225], [5.767592, 9.610531, 3.850756], [3.844322, 7.692223, 7.695495], [3.843794, 9.612843, 9.616115], [5.767592, 7.690422, 9.613803], [5.767592, 9.610531, 7.693694], [7.704205, 0.002503, 0.005775], [7.691389, 1.925063, 1.928335], [9.609407, 0.002503, 1.930409], [9.609407, 1.927138, 0.005775], [7.685986, 0.002503, 3.85383], [7.689061, 1.927375, 5.772225], [9.612634, 0.002503, 5.772225], [9.611482, 1.925063, 3.848427], [7.685986, 0.002503, 7.69062], [7.691389, 1.925063, 9.616115], [9.609407, 0.002503, 9.614041], [9.611482, 1.925063, 7.696023], [7.685986, 3.850559, 0.005775], [7.689061, 5.768953, 1.930647], [9.611482, 3.845156, 1.928335], [9.612634, 5.768953, 0.005775], [7.690862, 3.845683, 3.848955], [7.688693, 5.768953, 5.772225], [9.60917, 3.847484, 5.772225], [9.60917, 5.768953, 3.850756], [7.690862, 3.845683, 7.695495], [7.689061, 5.768953, 9.613803], [9.611482, 3.845156, 9.616115], [9.60917, 5.768953, 7.693694], [7.685986, 7.687348, 0.005775], [7.691389, 9.612843, 1.928335], [9.611482, 7.692751, 1.928335], [9.609407, 9.610769, 0.005775], [7.690862, 7.692223, 3.848955], [7.689061, 9.610531, 5.772225], [9.60917, 7.690422, 5.772225], [9.611482, 9.612843, 3.848427], [7.690862, 7.692223, 7.695495], [7.691389, 9.612843, 9.616115], [9.611482, 7.692751, 9.616115], [9.611482, 9.612843, 7.696023]]}}, {"cell": "clean Σ5(210) tilt boundary", "k_mesh": [4, 4, 2], "energy_eV": -1051473.5005912539, "stress_GPa": [[4.3526, 0.0093, -0.1325], [0.0093, 4.9771, -0.5506], [-0.1325, -0.5506, -0.8542]], "total_site_moment_bohr_magnetons": 0.0, "start_made_by": "relaxation in the learned potential PET-OMat", "start_angstrom": {"symbols": ["Ir", "Ir", "Ir", "Ir", "Ir", "Ir", "Ir", "Ir", "Ir", "Ir", "Ir", "Ir", "Ir", "Ir", "Ir", "Ir", "Ir", "Ir", "Ir", "Ir", "Ir", "Ir", "Ir", "Ir", "Ir", "Ir", "Ir", "Ir", "Ir", "Ir", "Ir", "Ir", "Ir", "Ir", "Ir", "Ir", "Ir", "Ir", "Ir", "Ir", "Ir", "Ir", "Ir", "Ir", "Ir", "Ir", "Ir", "Ir", "Ir", "Ir", "Ir", "Ir", "Ir", "Ir", "Ir", "Ir", "Ir", "Ir", "Ir", "Ir", "Ir", "Ir", "Ir", "Ir", "Ir", "Ir", "Ir", "Ir", "Ir", "Ir", "Ir", "Ir", "Ir", "Ir", "Ir", "Ir", "Ir", "Ir", "Ir", "Ir", "Ir", "Ir", "Ir", "Ir", "Ir", "Ir", "Ir", "Ir"], "cell": [[7.6886, 0.0, 0.0], [0.0, 8.596116, 0.0], [1.890114, -0.787977, 19.69206]], "positions": [[5.745089, 3.503248, 15.555771], [5.747424, 0.955729, 16.19717], [3.823644, 2.66085, 17.117439], [3.823365, 0.11737, 18.029207], [5.74536, 1.806899, 18.804414], [9.588914, -0.77176, 19.70333], [1.931605, 1.735617, 0.910186], [3.853599, 3.425146, 1.685393], [3.85332, 0.881667, 2.597161], [1.929541, 2.586787, 3.51743], [1.931875, 0.039269, 4.158829], [3.830864, 1.742707, 14.346239], [5.760221, 3.463011, 13.145209], [1.914911, 0.926556, 12.472252], [3.837182, 2.613787, 11.614304], [3.838353, 0.076797, 10.681749], [1.916332, 1.771258, 9.8573], [3.838612, 3.46572, 9.032851], [3.839782, 0.92873, 8.100296], [5.762053, 2.61596, 7.242348], [1.916743, 0.079505, 6.569391], [3.8461, 1.79981, 5.368361], [7.667239, 7.801306, 15.555771], [7.669574, 5.253787, 16.19717], [5.745794, 6.958908, 17.117439], [5.745515, 4.415428, 18.029207], [7.66751, 6.104957, 18.804414], [3.822464, 3.526299, 19.70333], [3.853755, 6.033675, 0.910186], [5.775749, 7.723204, 1.685393], [5.77547, 5.179725, 2.597161], [3.851691, 6.884845, 3.51743], [3.854025, 4.337327, 4.158829], [5.753014, 6.040765, 14.346239], [7.682371, 7.761069, 13.145209], [3.837061, 5.224614, 12.472252], [5.759332, 6.911845, 11.614304], [5.760503, 4.374855, 10.681749], [3.838482, 6.069316, 9.8573], [5.760762, 7.763778, 9.032851], [5.761932, 5.226788, 8.100296], [7.684203, 6.914018, 7.242348], [3.838893, 4.377563, 6.569391], [5.76825, 6.097868, 5.368361], [1.900789, 3.503248, 15.555771], [1.903124, 0.955729, 16.19717], [7.667944, 2.66085, 17.117439], [7.667665, 0.11737, 18.029207], [1.90106, 1.806899, 18.804414], [5.744614, -0.77176, 19.70333], [5.775905, 1.735617, 0.910186], [7.697899, 3.425146, 1.685393], [7.69762, 0.881667, 2.597161], [5.773841, 2.586787, 3.51743], [5.776175, 0.039269, 4.158829], [7.675164, 1.742707, 14.346239], [1.915921, 3.463011, 13.145209], [5.759211, 0.926556, 12.472252], [7.681482, 2.613787, 11.614304], [7.682653, 0.076797, 10.681749], [5.760632, 1.771258, 9.8573], [7.682912, 3.46572, 9.032851], [7.684082, 0.92873, 8.100296], [1.917753, 2.61596, 7.242348], [5.761043, 0.079505, 6.569391], [7.6904, 1.79981, 5.368361], [3.822939, 7.801306, 15.555771], [3.825274, 5.253787, 16.19717], [1.901494, 6.958908, 17.117439], [1.901215, 4.415428, 18.029207], [3.82321, 6.104957, 18.804414], [7.666764, 3.526299, 19.70333], [7.698055, 6.033675, 0.910186], [1.931449, 7.723204, 1.685393], [1.93117, 5.179725, 2.597161], [7.695991, 6.884845, 3.51743], [7.698325, 4.337327, 4.158829], [1.908714, 6.040765, 14.346239], [3.838071, 7.761069, 13.145209], [7.681361, 5.224614, 12.472252], [1.915032, 6.911845, 11.614304], [1.916203, 4.374855, 10.681749], [7.682782, 6.069316, 9.8573], [1.916462, 7.763778, 9.032851], [1.917632, 5.226788, 8.100296], [3.839903, 6.914018, 7.242348], [7.683193, 4.377563, 6.569391], [1.92395, 6.097868, 5.368361]]}, "relaxed_by_dft_angstrom": {"symbols": ["Ir", "Ir", "Ir", "Ir", "Ir", "Ir", "Ir", "Ir", "Ir", "Ir", "Ir", "Ir", "Ir", "Ir", "Ir", "Ir", "Ir", "Ir", "Ir", "Ir", "Ir", "Ir", "Ir", "Ir", "Ir", "Ir", "Ir", "Ir", "Ir", "Ir", "Ir", "Ir", "Ir", "Ir", "Ir", "Ir", "Ir", "Ir", "Ir", "Ir", "Ir", "Ir", "Ir", "Ir", "Ir", "Ir", "Ir", "Ir", "Ir", "Ir", "Ir", "Ir", "Ir", "Ir", "Ir", "Ir", "Ir", "Ir", "Ir", "Ir", "Ir", "Ir", "Ir", "Ir", "Ir", "Ir", "Ir", "Ir", "Ir", "Ir", "Ir", "Ir", "Ir", "Ir", "Ir", "Ir", "Ir", "Ir", "Ir", "Ir", "Ir", "Ir", "Ir", "Ir", "Ir", "Ir", "Ir", "Ir"], "cell": [[7.6886, 0.0, 0.0], [0.0, 8.596116, 0.0], [1.890114, -0.787977, 19.69206]], "positions": [[5.74507, 3.507151, 15.552543], [5.747005, 0.956034, 16.211395], [3.823816, 2.675228, 17.130633], [3.823173, 0.119091, 18.03017], [5.745044, 1.812595, 18.803664], [9.588914, -0.771759, 19.70333], [1.93192, 1.729922, 0.910936], [3.853791, 3.423425, 1.68443], [3.853148, 0.867288, 2.583967], [1.929959, 2.586482, 3.503205], [1.931894, 0.035366, 4.162057], [3.831095, 1.735178, 14.336162], [5.760134, 3.450643, 13.148311], [1.9144, 0.919624, 12.457436], [3.837119, 2.622709, 11.604818], [3.838188, 0.066675, 10.683471], [1.916332, 1.771258, 9.8573], [3.838776, 3.475842, 9.031129], [3.839846, 0.919807, 8.109782], [5.762564, 2.622892, 7.257164], [1.91683, 0.091873, 6.566289], [3.84587, 1.807338, 5.378438], [7.66722, 7.805209, 15.552543], [7.669155, 5.254092, 16.211395], [5.745966, 6.973286, 17.130633], [5.745323, 4.417149, 18.03017], [7.667194, 6.110653, 18.803664], [3.822464, 3.526299, 19.70333], [3.85407, 6.02798, 0.910936], [5.775941, 7.721483, 1.68443], [5.775298, 5.165346, 2.583967], [3.852109, 6.88454, 3.503205], [3.854044, 4.333424, 4.162057], [5.753245, 6.033236, 14.336162], [7.682284, 7.748701, 13.148311], [3.83655, 5.217682, 12.457436], [5.759269, 6.920767, 11.604818], [5.760338, 4.364733, 10.683471], [3.838482, 6.069316, 9.8573], [5.760926, 7.7739, 9.031129], [5.761996, 5.217865, 8.109782], [7.684714, 6.92095, 7.257164], [3.83898, 4.389931, 6.566289], [5.76802, 6.105396, 5.378438], [1.90077, 3.507151, 15.552543], [1.902705, 0.956034, 16.211395], [7.668116, 2.675228, 17.130633], [7.667473, 0.119091, 18.03017], [1.900744, 1.812595, 18.803664], [5.744614, -0.771759, 19.70333], [5.77622, 1.729922, 0.910936], [7.698091, 3.423425, 1.68443], [7.697448, 0.867288, 2.583967], [5.774259, 2.586482, 3.503205], [5.776194, 0.035366, 4.162057], [7.675395, 1.735178, 14.336162], [1.915834, 3.450643, 13.148311], [5.7587, 0.919624, 12.457436], [7.681419, 2.622709, 11.604818], [7.682488, 0.066675, 10.683471], [5.760632, 1.771258, 9.8573], [7.683076, 3.475842, 9.031129], [7.684146, 0.919807, 8.109782], [1.918264, 2.622892, 7.257164], [5.76113, 0.091873, 6.566289], [7.69017, 1.807338, 5.378438], [3.82292, 7.805209, 15.552543], [3.824855, 5.254092, 16.211395], [1.901666, 6.973286, 17.130633], [1.901023, 4.417149, 18.03017], [3.822894, 6.110653, 18.803664], [7.666764, 3.526299, 19.70333], [7.69837, 6.02798, 0.910936], [1.931641, 7.721483, 1.68443], [1.930998, 5.165346, 2.583967], [7.696409, 6.88454, 3.503205], [7.698344, 4.333424, 4.162057], [1.908945, 6.033236, 14.336162], [3.837984, 7.748701, 13.148311], [7.68085, 5.217682, 12.457436], [1.914969, 6.920767, 11.604818], [1.916038, 4.364733, 10.683471], [7.682782, 6.069316, 9.8573], [1.916626, 7.7739, 9.031129], [1.917696, 5.217865, 8.109782], [3.840414, 6.92095, 7.257164], [7.68328, 4.389931, 6.566289], [1.92372, 6.105396, 5.378438]]}}, {"cell": "Σ5(210) tilt boundary with one Zn", "site": "in place of one Ir, 0.1 Å from site 2, 10 neighbours at 2.41–2.97 Å and the next at 3.66", "energy_from_the_grain_eV": -0.482, "k_mesh": [4, 4, 2], "energy_eV": -1042851.1267910915, "stress_GPa": [[4.344, 0.0111, -0.1282], [0.0111, 4.7988, -0.152], [-0.1282, -0.152, 0.2189]], "total_site_moment_bohr_magnetons": 0.0, "start_made_by": "relaxation in the learned potential PET-OMat", "start_angstrom": {"symbols": ["Ir", "Ir", "Ir", "Ir", "Ir", "Ir", "Ir", "Ir", "Ir", "Ir", "Ir", "Ir", "Ir", "Ir", "Ir", "Ir", "Ir", "Ir", "Ir", "Ir", "Ir", "Ir", "Ir", "Ir", "Ir", "Ir", "Ir", "Ir", "Ir", "Ir", "Ir", "Ir", "Ir", "Ir", "Ir", "Ir", "Ir", "Ir", "Ir", "Ir", "Ir", "Ir", "Ir", "Ir", "Ir", "Ir", "Ir", "Ir", "Ir", "Ir", "Ir", "Ir", "Ir", "Ir", "Ir", "Ir", "Ir", "Ir", "Ir", "Ir", "Ir", "Ir", "Ir", "Ir", "Ir", "Ir", "Ir", "Ir", "Ir", "Ir", "Ir", "Ir", "Ir", "Ir", "Ir", "Ir", "Ir", "Ir", "Zn", "Ir", "Ir", "Ir", "Ir", "Ir", "Ir", "Ir", "Ir", "Ir"], "cell": [[7.6886, 0.0, 0.0], [0.0, 8.596116, 0.0], [1.890114, -0.787977, 19.69206]], "positions": [[5.747928, 3.45444, 15.559312], [5.73704, 0.913297, 16.196341], [3.826472, 2.624324, 17.131137], [3.82581, 0.066137, 18.022841], [5.750087, 1.764205, 18.800595], [9.589281, -0.816408, 19.703173], [1.935331, 1.681175, 0.895725], [3.856074, 3.378857, 1.68545], [3.854952, 0.827486, 2.584722], [1.936828, 2.551529, 3.506169], [1.934366, -0.008652, 4.16668], [3.829238, 1.739499, 14.352084], [5.76213, 3.518857, 13.159993], [1.862666, 0.998151, 12.439991], [3.834244, 2.648981, 11.641421], [3.835352, 0.126465, 10.691592], [1.915718, 1.826774, 9.865333], [3.835755, 3.536241, 9.042707], [3.836691, 0.97542, 8.11331], [5.76199, 2.672025, 7.262824], [1.913289, 0.147141, 6.572607], [3.84222, 1.819732, 5.428861], [7.66946, 7.757846, 15.552644], [7.671345, 5.21615, 16.225268], [5.745968, 6.92611, 17.114607], [5.748268, 4.369201, 18.030672], [7.670413, 6.067965, 18.802461], [3.824652, 3.4824, 19.705168], [3.857292, 5.98329, 0.911181], [5.779386, 7.678497, 1.682825], [5.778383, 5.126864, 2.587706], [3.855193, 6.852076, 3.507609], [3.857074, 4.292778, 4.170366], [5.756818, 6.02275, 14.379157], [7.67885, 7.821017, 13.152917], [3.834207, 5.242397, 12.434424], [5.758556, 6.972988, 11.638139], [5.760861, 4.420481, 10.69482], [3.835249, 6.137158, 9.905069], [5.750015, 7.831499, 9.045646], [5.764758, 5.276415, 8.126864], [7.681829, 6.975142, 7.256324], [3.835272, 4.448347, 6.57755], [5.76363, 6.118703, 5.407395], [1.903191, 3.453918, 15.559203], [1.917166, 0.913316, 16.196937], [7.670333, 2.629027, 17.131434], [7.670085, 0.070896, 18.026669], [1.901292, 1.763863, 18.799784], [5.749171, -0.816805, 19.703113], [5.779038, 1.685062, 0.912548], [7.701975, 3.378511, 1.682917], [7.701946, 0.830285, 2.586174], [5.773894, 2.552679, 3.509517], [5.781037, -0.007598, 4.166959], [7.673319, 1.737852, 14.395625], [1.907165, 3.51971, 13.160219], [5.804929, 0.99852, 12.439177], [7.679157, 2.716136, 11.581657], [7.679316, 0.125796, 10.687316], [5.754897, 1.826992, 9.864907], [7.68, 3.531611, 9.021061], [7.680983, 0.965973, 8.117484], [1.912952, 2.671997, 7.262467], [5.756871, 0.146801, 6.57274], [7.687076, 1.814497, 5.395456], [3.826894, 7.740799, 15.526799], [3.827109, 5.217534, 16.195458], [1.907005, 6.926063, 17.113247], [1.903541, 4.369389, 18.029819], [3.825591, 6.064959, 18.798071], [7.669541, 3.481401, 19.707808], [7.701288, 5.982823, 0.910978], [1.934289, 7.678446, 1.68085], [1.9342, 5.125528, 2.585104], [7.699659, 6.84936, 3.505546], [7.702691, 4.285949, 4.167218], [1.900241, 6.023896, 14.379037], [3.835376, 7.884531, 13.129966], [7.677799, 5.27813, 12.489783], [1.910323, 6.973111, 11.637498], [1.909585, 4.420139, 10.694764], [7.680037, 6.122514, 9.856344], [1.921527, 7.831625, 9.045268], [1.908831, 5.276218, 8.126909], [3.837481, 6.965418, 7.272479], [7.679415, 4.455707, 6.571036], [1.921706, 6.117619, 5.406755]]}, "relaxed_by_dft_angstrom": {"symbols": ["Ir", "Ir", "Ir", "Ir", "Ir", "Ir", "Ir", "Ir", "Ir", "Ir", "Ir", "Ir", "Ir", "Ir", "Ir", "Ir", "Ir", "Ir", "Ir", "Ir", "Ir", "Ir", "Ir", "Ir", "Ir", "Ir", "Ir", "Ir", "Ir", "Ir", "Ir", "Ir", "Ir", "Ir", "Ir", "Ir", "Ir", "Ir", "Ir", "Ir", "Ir", "Ir", "Ir", "Ir", "Ir", "Ir", "Ir", "Ir", "Ir", "Ir", "Ir", "Ir", "Ir", "Ir", "Ir", "Ir", "Ir", "Ir", "Ir", "Ir", "Ir", "Ir", "Ir", "Ir", "Ir", "Ir", "Ir", "Ir", "Ir", "Ir", "Ir", "Ir", "Ir", "Ir", "Ir", "Ir", "Ir", "Ir", "Zn", "Ir", "Ir", "Ir", "Ir", "Ir", "Ir", "Ir", "Ir", "Ir"], "cell": [[7.6886, 0.0, 0.0], [0.0, 8.596116, 0.0], [1.890114, -0.787977, 19.69206]], "positions": [[5.745557, 3.443773, 15.559965], [5.73543, 0.909303, 16.190733], [3.824873, 2.621558, 17.135176], [3.824426, 0.058199, 18.014751], [5.748363, 1.754888, 18.797012], [9.588891, -0.822153, 19.699847], [1.933805, 1.67527, 0.895531], [3.855719, 3.371368, 1.683302], [3.853845, 0.82298, 2.582991], [1.932489, 2.547595, 3.506366], [1.932621, -0.014493, 4.16687], [3.829845, 1.723247, 14.359975], [5.765977, 3.5275, 13.160396], [1.866435, 1.003003, 12.446314], [3.835629, 2.664418, 11.628765], [3.837056, 0.139999, 10.687493], [1.919761, 1.833993, 9.867449], [3.837522, 3.539334, 9.042226], [3.838485, 0.987367, 8.104218], [5.764275, 2.679424, 7.262104], [1.915862, 0.153318, 6.573127], [3.841928, 1.821976, 5.431052], [7.669091, 7.755196, 15.556637], [7.670251, 5.210353, 16.213971], [5.742702, 6.919915, 17.106855], [5.748187, 4.361775, 18.027558], [7.668846, 6.059388, 18.799242], [3.823386, 3.475244, 19.706846], [3.855672, 5.97656, 0.90684], [5.776993, 7.671797, 1.681816], [5.775779, 5.122824, 2.587591], [3.853697, 6.846359, 3.506978], [3.853649, 4.284694, 4.17284], [5.758072, 6.029603, 14.394484], [7.680693, 7.82797, 13.154086], [3.835435, 5.245653, 12.44244], [5.754217, 6.979801, 11.638804], [5.761846, 4.429338, 10.694831], [3.836748, 6.143491, 9.904057], [5.753852, 7.842027, 9.045295], [5.770167, 5.2852, 8.127753], [7.683267, 6.982527, 7.253774], [3.838492, 4.458862, 6.581116], [5.760107, 6.12638, 5.417476], [1.903592, 3.443665, 15.560192], [1.916083, 0.909136, 16.190634], [7.669201, 2.626934, 17.129814], [7.668663, 0.063341, 18.02739], [1.90037, 1.754713, 18.796424], [5.747178, -0.822882, 19.699471], [5.777284, 1.677261, 0.909205], [7.699104, 3.371149, 1.679846], [7.699579, 0.825816, 2.583811], [5.773909, 2.550114, 3.509092], [5.779757, -0.013107, 4.167198], [7.673299, 1.73704, 14.405213], [1.907485, 3.527855, 13.160704], [5.805126, 1.003168, 12.445842], [7.680429, 2.713968, 11.589877], [7.681305, 0.13217, 10.690798], [5.754052, 1.834332, 9.867533], [7.68175, 3.536987, 9.021645], [7.682622, 0.969274, 8.120413], [1.914024, 2.678548, 7.262005], [5.759079, 0.153927, 6.572679], [7.689038, 1.8194, 5.405048], [3.825312, 7.728044, 15.522702], [3.826038, 5.208891, 16.198462], [1.907474, 6.920203, 17.10667], [1.900938, 4.362406, 18.027657], [3.824112, 6.05478, 18.797903], [7.66794, 3.475927, 19.708365], [7.699352, 5.976431, 0.907861], [1.933111, 7.671906, 1.679292], [1.93313, 5.122476, 2.583209], [7.696543, 6.845971, 3.509091], [7.701983, 4.281852, 4.167618], [1.899066, 6.02971, 14.395751], [3.83657, 7.889532, 13.12013], [7.679529, 5.286043, 12.486758], [1.917375, 6.979653, 11.638457], [1.911594, 4.42883, 10.694426], [7.681468, 6.130519, 9.853413], [1.920989, 7.841713, 9.044998], [1.907036, 5.284911, 8.127227], [3.839273, 6.971822, 7.269918], [7.681654, 4.460567, 6.568769], [1.9275, 6.124128, 5.415314]]}}, {"cell": "Σ5(210) tilt boundary with one Zn", "site": "in place of one Ir, 0.1 Å from site 1, 10 neighbours at 2.42–3.01 Å and the next at 3.62", "energy_from_the_grain_eV": -0.369, "k_mesh": [4, 4, 2], "energy_eV": -1042851.0148018642, "stress_GPa": [[4.2611, 0.0101, -0.1247], [0.0101, 4.7707, -0.4689], [-0.1247, -0.4689, 0.1331]], "total_site_moment_bohr_magnetons": 0.0, "start_made_by": "relaxation in the learned potential PET-OMat", "start_angstrom": {"symbols": ["Ir", "Ir", "Ir", "Ir", "Ir", "Ir", "Ir", "Ir", "Ir", "Ir", "Ir", "Ir", "Ir", "Ir", "Ir", "Ir", "Ir", "Ir", "Ir", "Ir", "Ir", "Ir", "Zn", "Ir", "Ir", "Ir", "Ir", "Ir", "Ir", "Ir", "Ir", "Ir", "Ir", "Ir", "Ir", "Ir", "Ir", "Ir", "Ir", "Ir", "Ir", "Ir", "Ir", "Ir", "Ir", "Ir", "Ir", "Ir", "Ir", "Ir", "Ir", "Ir", "Ir", "Ir", "Ir", "Ir", "Ir", "Ir", "Ir", "Ir", "Ir", "Ir", "Ir", "Ir", "Ir", "Ir", "Ir", "Ir", "Ir", "Ir", "Ir", "Ir", "Ir", "Ir", "Ir", "Ir", "Ir", "Ir", "Ir", "Ir", "Ir", "Ir", "Ir", "Ir", "Ir", "Ir", "Ir", "Ir"], "cell": [[7.6886, 0.0, 0.0], [0.0, 8.596116, 0.0], [1.890114, -0.787977, 19.69206]], "positions": [[5.738437, 3.564582, 15.549732], [5.695943, 1.025596, 16.243641], [3.825002, 2.75527, 17.163118], [3.824386, 0.169959, 18.037306], [5.750264, 1.861146, 18.809564], [9.583658, -0.727422, 19.696739], [1.933201, 1.776456, 0.910977], [3.858524, 3.473138, 1.693336], [3.85352, 0.908742, 2.588535], [1.931703, 2.627983, 3.507787], [1.933213, 0.089812, 4.167806], [3.831638, 1.722534, 14.289785], [5.757669, 3.393287, 13.152359], [1.901357, 0.870398, 12.489254], [3.835609, 2.568807, 11.616259], [3.836405, 0.01352, 10.699163], [1.918018, 1.71826, 9.871252], [3.836962, 3.422862, 9.040769], [3.838348, 0.869906, 8.120473], [5.762317, 2.576821, 7.26827], [1.909265, 0.035232, 6.573579], [3.846663, 1.806864, 5.365087], [7.669265, 7.915244, 15.588454], [7.669596, 5.272116, 16.248278], [5.73723, 7.010518, 17.112104], [5.744417, 4.462714, 18.029113], [7.668209, 6.171877, 18.775031], [3.823405, 3.571226, 19.719008], [3.848857, 6.082291, 0.901386], [5.777467, 7.765232, 1.686985], [5.776776, 5.210068, 2.58693], [3.853198, 6.924765, 3.504364], [3.853647, 4.385408, 4.16704], [5.74906, 6.010422, 14.306375], [7.679882, 7.687922, 13.187813], [3.834989, 5.172288, 12.457261], [5.762139, 6.86789, 11.6347], [5.759194, 4.31232, 10.693864], [3.836907, 6.020326, 9.866716], [5.757004, 7.722356, 9.045244], [5.760099, 5.168408, 8.123818], [7.682099, 6.875396, 7.271643], [3.836204, 4.334719, 6.571277], [5.769079, 6.104156, 5.360304], [1.908324, 3.565034, 15.549973], [1.955421, 1.025663, 16.243229], [7.669064, 2.688111, 17.096752], [7.668913, 0.169763, 18.030391], [1.898235, 1.861076, 18.809698], [5.752716, -0.727109, 19.696478], [5.77771, 1.777321, 0.907501], [7.696277, 3.473019, 1.694065], [7.699976, 0.90845, 2.588465], [5.775838, 2.623023, 3.489921], [5.777266, 0.083245, 4.165932], [7.675892, 1.729679, 14.336466], [1.914306, 3.39326, 13.152421], [5.768054, 0.87049, 12.489465], [7.679878, 2.564489, 11.617816], [7.680611, 0.008724, 10.702108], [5.755568, 1.71853, 9.870983], [7.681562, 3.423144, 9.043733], [7.682289, 0.862801, 8.1428], [1.914863, 2.575834, 7.270323], [5.763843, 0.038286, 6.571705], [7.690716, 1.806807, 5.364641], [3.823516, 7.86777, 15.55585], [3.826252, 5.303424, 16.190525], [1.912663, 7.010665, 17.11283], [1.905244, 4.462729, 18.028886], [3.824703, 6.156091, 18.823473], [7.668356, 3.574565, 19.700467], [7.706798, 6.082513, 0.901176], [1.933294, 7.775855, 1.697542], [1.932445, 5.207105, 2.586837], [7.698352, 6.924583, 3.504086], [7.701213, 4.385487, 4.167509], [1.913782, 6.009567, 14.306733], [3.835721, 7.693598, 13.159136], [7.67923, 5.175475, 12.486948], [1.90901, 6.867803, 11.634908], [1.913742, 4.312632, 10.694131], [7.680848, 6.018412, 9.871702], [1.916995, 7.721858, 9.046948], [1.916186, 5.168882, 8.124056], [3.839306, 6.877553, 7.269784], [7.681132, 4.333421, 6.572728], [1.9239, 6.104868, 5.372108]]}, "relaxed_by_dft_angstrom": {"symbols": ["Ir", "Ir", "Ir", "Ir", "Ir", "Ir", "Ir", "Ir", "Ir", "Ir", "Ir", "Ir", "Ir", "Ir", "Ir", "Ir", "Ir", "Ir", "Ir", "Ir", "Ir", "Ir", "Zn", "Ir", "Ir", "Ir", "Ir", "Ir", "Ir", "Ir", "Ir", "Ir", "Ir", "Ir", "Ir", "Ir", "Ir", "Ir", "Ir", "Ir", "Ir", "Ir", "Ir", "Ir", "Ir", "Ir", "Ir", "Ir", "Ir", "Ir", "Ir", "Ir", "Ir", "Ir", "Ir", "Ir", "Ir", "Ir", "Ir", "Ir", "Ir", "Ir", "Ir", "Ir", "Ir", "Ir", "Ir", "Ir", "Ir", "Ir", "Ir", "Ir", "Ir", "Ir", "Ir", "Ir", "Ir", "Ir", "Ir", "Ir", "Ir", "Ir", "Ir", "Ir", "Ir", "Ir", "Ir", "Ir"], "cell": [[7.6886, 0.0, 0.0], [0.0, 8.596116, 0.0], [1.890114, -0.787977, 19.69206]], "positions": [[5.736373, 3.570596, 15.55209], [5.696356, 1.026591, 16.230633], [3.823391, 2.749606, 17.147997], [3.82311, 0.172992, 18.03254], [5.749773, 1.864792, 18.808436], [9.584203, -0.719047, 19.696111], [1.931945, 1.782197, 0.907385], [3.855319, 3.481411, 1.692908], [3.852468, 0.91648, 2.589794], [1.930468, 2.631285, 3.50426], [1.932486, 0.099065, 4.169339], [3.833067, 1.715814, 14.286719], [5.764273, 3.389944, 13.155674], [1.904048, 0.871173, 12.490156], [3.836636, 2.566248, 11.623066], [3.83785, 0.008791, 10.695307], [1.919475, 1.711427, 9.872061], [3.837864, 3.415106, 9.043962], [3.838967, 0.863848, 8.122058], [5.763222, 2.570943, 7.267531], [1.9119, 0.0225, 6.575755], [3.847235, 1.803855, 5.352887], [7.667204, 7.905688, 15.600651], [7.668784, 5.270685, 16.24851], [5.739111, 7.009659, 17.112179], [5.743857, 4.46823, 18.030943], [7.667635, 6.177527, 18.781851], [3.822598, 3.574191, 19.717101], [3.846231, 6.091334, 0.901053], [5.775714, 7.773798, 1.690054], [5.775227, 5.215726, 2.584345], [3.85507, 6.928872, 3.49999], [3.852159, 4.394177, 4.167082], [5.74515, 6.014454, 14.300957], [7.680701, 7.690362, 13.194733], [3.835956, 5.170539, 12.467167], [5.766221, 6.863037, 11.646704], [5.759993, 4.309211, 10.698715], [3.83756, 6.01329, 9.869649], [5.759147, 7.713268, 9.051295], [5.760707, 5.162105, 8.12856], [7.682538, 6.869309, 7.271551], [3.839028, 4.325664, 6.572451], [5.770924, 6.101281, 5.349995], [1.909112, 3.570459, 15.552062], [1.952821, 1.026251, 16.230075], [7.668297, 2.698879, 17.108879], [7.667317, 0.175581, 18.031164], [1.89647, 1.864676, 18.809137], [5.749767, -0.718665, 19.695882], [5.776577, 1.786547, 0.910935], [7.696845, 3.4808, 1.694184], [7.698361, 0.916619, 2.590939], [5.773982, 2.630696, 3.492739], [5.775962, 0.096536, 4.167282], [7.676886, 1.707535, 14.319657], [1.911045, 3.390446, 13.155648], [5.76851, 0.871038, 12.4904], [7.681193, 2.558897, 11.617205], [7.6818, 0.002053, 10.706433], [5.756359, 1.711855, 9.870549], [7.682872, 3.412815, 9.04601], [7.683661, 0.858099, 8.141055], [1.916251, 2.570343, 7.267698], [5.763876, 0.024076, 6.573626], [7.692963, 1.804899, 5.35124], [3.8236, 7.868845, 15.557684], [3.825067, 5.307247, 16.189905], [1.908499, 7.009479, 17.111535], [1.903167, 4.468279, 18.031167], [3.823019, 6.157202, 18.826836], [7.666831, 3.575201, 19.698879], [7.706516, 6.091333, 0.900894], [1.932176, 7.784122, 1.699961], [1.931331, 5.216585, 2.5923], [7.693456, 6.930502, 3.497835], [7.699897, 4.399032, 4.167345], [1.920165, 6.014406, 14.301248], [3.837021, 7.699196, 13.157042], [7.680437, 5.174335, 12.484306], [1.906796, 6.863474, 11.646966], [1.91522, 4.309303, 10.698665], [7.682189, 6.010059, 9.869311], [1.916986, 7.712069, 9.051807], [1.917491, 5.163272, 8.126929], [3.84131, 6.8715, 7.268641], [7.681179, 4.320118, 6.573398], [1.925613, 6.101894, 5.358069]]}}, {"cell": "Σ5(210) tilt boundary with one Zn", "site": "in place of one Ir, 0.0 Å from site 3, 12 neighbours at 2.79–2.93 Å and the next at 3.84", "energy_from_the_grain_eV": -0.269, "k_mesh": [4, 4, 2], "energy_eV": -1042850.9205254257, "stress_GPa": [[3.9172, 0.0066, -0.1265], [0.0066, 4.5986, -0.3796], [-0.1265, -0.3796, -1.3319]], "total_site_moment_bohr_magnetons": 0.0, "start_made_by": "relaxation in the learned potential PET-OMat", "start_angstrom": {"symbols": ["Ir", "Ir", "Ir", "Ir", "Ir", "Ir", "Ir", "Ir", "Ir", "Ir", "Ir", "Ir", "Ir", "Ir", "Ir", "Ir", "Ir", "Ir", "Ir", "Ir", "Ir", "Ir", "Ir", "Ir", "Ir", "Ir", "Ir", "Ir", "Ir", "Ir", "Ir", "Ir", "Ir", "Ir", "Ir", "Ir", "Ir", "Ir", "Ir", "Ir", "Ir", "Ir", "Ir", "Ir", "Ir", "Ir", "Ir", "Ir", "Ir", "Ir", "Ir", "Ir", "Ir", "Ir", "Ir", "Ir", "Ir", "Ir", "Ir", "Ir", "Ir", "Ir", "Ir", "Ir", "Ir", "Ir", "Ir", "Ir", "Ir", "Ir", "Ir", "Ir", "Ir", "Ir", "Ir", "Ir", "Ir", "Ir", "Ir", "Ir", "Ir", "Ir", "Ir", "Ir", "Ir", "Ir", "Ir", "Zn"], "cell": [[7.6886, 0.0, 0.0], [0.0, 8.596116, 0.0], [1.890114, -0.787977, 19.69206]], "positions": [[5.745421, 3.513153, 15.556165], [5.749723, 0.96177, 16.216818], [3.825439, 2.681644, 17.139072], [3.825495, 0.124305, 18.036539], [5.748684, 1.81753, 18.805912], [9.587902, -0.764301, 19.71083], [1.93415, 1.738279, 0.91732], [3.855116, 3.433744, 1.684489], [3.857903, 0.885551, 2.598856], [1.93185, 2.62034, 3.507999], [1.933696, 0.055328, 4.167544], [3.829872, 1.738355, 14.3439], [5.757561, 3.444062, 13.154788], [1.912237, 0.91141, 12.464354], [3.836012, 2.612595, 11.615862], [3.838714, 0.059488, 10.687464], [1.913973, 1.76505, 9.863438], [3.83597, 3.470975, 9.04505], [3.838809, 0.92156, 8.107128], [5.760071, 2.614292, 7.282702], [1.91463, 0.088333, 6.56852], [3.848273, 1.80707, 5.380194], [7.669662, 7.809966, 15.555675], [7.67142, 5.259072, 16.215873], [5.747065, 6.979935, 17.1354], [5.748419, 4.423878, 18.029584], [7.669134, 6.116538, 18.802139], [3.824381, 3.528083, 19.695388], [3.852995, 6.034077, 0.905892], [5.77858, 7.738119, 1.674938], [5.777466, 5.176337, 2.5819], [3.860738, 6.905033, 3.460367], [3.871679, 4.352024, 4.170998], [5.751796, 6.036057, 14.344612], [7.681483, 7.744405, 13.153202], [3.835361, 5.211224, 12.475621], [5.756758, 6.911109, 11.620915], [5.758195, 4.35883, 10.692481], [3.833578, 6.059236, 9.876215], [5.758288, 7.774645, 9.052352], [5.759591, 5.21511, 8.120837], [7.676563, 6.92762, 7.313059], [3.853637, 4.384873, 6.564056], [5.767027, 6.111781, 5.375677], [1.904492, 3.51375, 15.554294], [1.903943, 0.962281, 16.216566], [7.67066, 2.681599, 17.132699], [7.669726, 0.126108, 18.028376], [1.901457, 1.81751, 18.805991], [5.749669, -0.764295, 19.710975], [5.778523, 1.741553, 0.902666], [7.701326, 3.43395, 1.684218], [7.697439, 0.88565, 2.598801], [5.776147, 2.591786, 3.491957], [5.778394, 0.042779, 4.167351], [7.674876, 1.737072, 14.341502], [1.912727, 3.441399, 13.151661], [5.756415, 0.912564, 12.475662], [7.678261, 2.612471, 11.615902], [7.676895, 0.059502, 10.686566], [5.758249, 1.766814, 9.879228], [7.681787, 3.471198, 9.044453], [7.680872, 0.922059, 8.106322], [1.916077, 2.64058, 7.269531], [5.758102, 0.079235, 6.571172], [7.686738, 1.805697, 5.380074], [3.824456, 7.813056, 15.5576], [3.826628, 5.260988, 16.217195], [1.904788, 6.979738, 17.135999], [1.902373, 4.424208, 18.030411], [3.825347, 6.118607, 18.810552], [7.668538, 3.534693, 19.705889], [7.703492, 6.03403, 0.90545], [1.933642, 7.723557, 1.702916], [1.932896, 5.155143, 2.592788], [7.692365, 6.905071, 3.459836], [7.682947, 4.351079, 4.171978], [1.908399, 6.03663, 14.344197], [3.832999, 7.743992, 13.154201], [7.677584, 5.211578, 12.475771], [1.912991, 6.914556, 11.6115], [1.913572, 4.353103, 10.701899], [7.682573, 6.059657, 9.8763], [1.914272, 7.760435, 9.027791], [1.914945, 5.192584, 8.109802], [3.842434, 6.927583, 7.312561], [7.663493, 4.385141, 6.564801], [1.922021, 6.120757, 5.378228]]}, "relaxed_by_dft_angstrom": {"symbols": ["Ir", "Ir", "Ir", "Ir", "Ir", "Ir", "Ir", "Ir", "Ir", "Ir", "Ir", "Ir", "Ir", "Ir", "Ir", "Ir", "Ir", "Ir", "Ir", "Ir", "Ir", "Ir", "Ir", "Ir", "Ir", "Ir", "Ir", "Ir", "Ir", "Ir", "Ir", "Ir", "Ir", "Ir", "Ir", "Ir", "Ir", "Ir", "Ir", "Ir", "Ir", "Ir", "Ir", "Ir", "Ir", "Ir", "Ir", "Ir", "Ir", "Ir", "Ir", "Ir", "Ir", "Ir", "Ir", "Ir", "Ir", "Ir", "Ir", "Ir", "Ir", "Ir", "Ir", "Ir", "Ir", "Ir", "Ir", "Ir", "Ir", "Ir", "Ir", "Ir", "Ir", "Ir", "Ir", "Ir", "Ir", "Ir", "Ir", "Ir", "Ir", "Ir", "Ir", "Ir", "Ir", "Ir", "Ir", "Zn"], "cell": [[7.6886, 0.0, 0.0], [0.0, 8.596116, 0.0], [1.890114, -0.787977, 19.69206]], "positions": [[5.744832, 3.510598, 15.557469], [5.750343, 0.961262, 16.216023], [3.823528, 2.681997, 17.140919], [3.824376, 0.125886, 18.035735], [5.747714, 1.818734, 18.807217], [9.587646, -0.763146, 19.713667], [1.932688, 1.741218, 0.912497], [3.849855, 3.437403, 1.687402], [3.856913, 0.88738, 2.595893], [1.930682, 2.621569, 3.498953], [1.933037, 0.061388, 4.171435], [3.829696, 1.732501, 14.337509], [5.758587, 3.443728, 13.157047], [1.912668, 0.913691, 12.464796], [3.836903, 2.613162, 11.616843], [3.838759, 0.058562, 10.685993], [1.915277, 1.763873, 9.867393], [3.833781, 3.470211, 9.041914], [3.839402, 0.920766, 8.108842], [5.76132, 2.616747, 7.280039], [1.915291, 0.081449, 6.56409], [3.845442, 1.795369, 5.377195], [7.669559, 7.806087, 15.55724], [7.669135, 5.258098, 16.213743], [5.74471, 6.981911, 17.13871], [5.747799, 4.424511, 18.02832], [7.667525, 6.114773, 18.804333], [3.823638, 3.530737, 19.694009], [3.84913, 6.036148, 0.906497], [5.777222, 7.740737, 1.674618], [5.776133, 5.178851, 2.574071], [3.873073, 6.905554, 3.456067], [3.879401, 4.346636, 4.17685], [5.752784, 6.033443, 14.34143], [7.681839, 7.746436, 13.153676], [3.837865, 5.21061, 12.475061], [5.758236, 6.909917, 11.617376], [5.759132, 4.358303, 10.691428], [3.832259, 6.058988, 9.875092], [5.759109, 7.771438, 9.051371], [5.760754, 5.213458, 8.134069], [7.667016, 6.925388, 7.314233], [3.863331, 4.377935, 6.562283], [5.768032, 6.120613, 5.384608], [1.902471, 3.509648, 15.556495], [1.90086, 0.960964, 16.216679], [7.669611, 2.684158, 17.136283], [7.668105, 0.128006, 18.028981], [1.899885, 1.818797, 18.807886], [5.747654, -0.763083, 19.714243], [5.777333, 1.746007, 0.901955], [7.703833, 3.437404, 1.687706], [7.695298, 0.886756, 2.596516], [5.775163, 2.595169, 3.49299], [5.776591, 0.050596, 4.165677], [7.677166, 1.731821, 14.339443], [1.914926, 3.444929, 13.152365], [5.758061, 0.912273, 12.474135], [7.679201, 2.613397, 11.61694], [7.679253, 0.058687, 10.684277], [5.759197, 1.767795, 9.876541], [7.685495, 3.470239, 9.042447], [7.68237, 0.92127, 8.109275], [1.917063, 2.637088, 7.269037], [5.760363, 0.085424, 6.571959], [7.69117, 1.795263, 5.376296], [3.823196, 7.811012, 15.558334], [3.825778, 5.260776, 16.217345], [1.904722, 6.980824, 17.139292], [1.90035, 4.426076, 18.030988], [3.824561, 6.11896, 18.814259], [7.667513, 3.539098, 19.710018], [7.705451, 6.036131, 0.906223], [1.932399, 7.723285, 1.710098], [1.932122, 5.15717, 2.611424], [7.678358, 6.905131, 3.456826], [7.673289, 4.345904, 4.177364], [1.909383, 6.031486, 14.341751], [3.835731, 7.744586, 13.154756], [7.677257, 5.210538, 12.476863], [1.913657, 6.914049, 11.610638], [1.914834, 4.353294, 10.702093], [7.686302, 6.059033, 9.875689], [1.915593, 7.75526, 9.024375], [1.916029, 5.191528, 8.092265], [3.85527, 6.925395, 7.313469], [7.657661, 4.378053, 6.56272], [1.923902, 6.140815, 5.366881]]}}, {"cell": "clean Σ9(221) tilt boundary", "k_mesh": [4, 4, 2], "energy_eV": -1147066.0286513057, "stress_GPa": [[1.8334, -0.0, -0.0], [-0.0, 0.2645, -0.0], [-0.0, -0.0, -0.5815]], "total_site_moment_bohr_magnetons": 0.0, "start_made_by": "relaxation in the learned potential PET-OMat", "start_angstrom": {"symbols": ["Ir", "Ir", "Ir", "Ir", "Ir", "Ir", "Ir", "Ir", "Ir", "Ir", "Ir", "Ir", "Ir", "Ir", "Ir", "Ir", "Ir", "Ir", "Ir", "Ir", "Ir", "Ir", "Ir", "Ir", "Ir", "Ir", "Ir", "Ir", "Ir", "Ir", "Ir", "Ir", "Ir", "Ir", "Ir", "Ir", "Ir", "Ir", "Ir", "Ir", "Ir", "Ir", "Ir", "Ir", "Ir", "Ir", "Ir", "Ir", "Ir", "Ir", "Ir", "Ir", "Ir", "Ir", "Ir", "Ir", "Ir", "Ir", "Ir", "Ir", "Ir", "Ir", "Ir", "Ir", "Ir", "Ir", "Ir", "Ir", "Ir", "Ir", "Ir", "Ir", "Ir", "Ir", "Ir", "Ir", "Ir", "Ir", "Ir", "Ir", "Ir", "Ir", "Ir", "Ir", "Ir", "Ir", "Ir", "Ir", "Ir", "Ir", "Ir", "Ir", "Ir", "Ir", "Ir", "Ir"], "cell": [[8.154992, 0.0, -0.0], [-0.0, 8.154992, -0.0], [0.0, 0.0, 21.099792]], "positions": [[0.678684, 7.547526, 16.382604], [2.037849, 1.568102, 17.001145], [0.678684, 3.905621, 17.550378], [2.037849, 6.122814, 18.220064], [0.678684, 0.233562, 18.90288], [2.037849, 2.520916, 19.515899], [0.678684, 4.768518, 20.141892], [2.037849, 7.015633, 20.797578], [0.678684, 1.164961, 0.329285], [2.037849, 3.412075, 0.98497], [0.678684, 5.659678, 1.610963], [2.037849, 7.947032, 2.223982], [0.678684, 2.05778, 2.906798], [2.037849, 4.274973, 3.576485], [0.678684, 6.612492, 4.125717], [2.037849, 0.633068, 4.744258], [2.037849, 3.47003, 15.294155], [0.678684, 5.645598, 14.675613], [2.037849, 7.983117, 14.126381], [0.678684, 2.045318, 13.456694], [2.037849, 4.311058, 12.773879], [0.678684, 6.598411, 12.160859], [2.037849, 0.691023, 11.534866], [0.678684, 2.938137, 10.879181], [2.037849, 5.242457, 10.247682], [0.678684, 7.489571, 9.591996], [2.037849, 1.582182, 8.966003], [0.678684, 3.869536, 8.352984], [2.037849, 6.135276, 7.670168], [0.678684, 0.197477, 7.000481], [2.037849, 2.534996, 6.451249], [0.678684, 4.710563, 5.832708], [3.397014, 7.547526, 16.382604], [4.75618, 1.568102, 17.001145], [3.397014, 3.905621, 17.550378], [4.75618, 6.122814, 18.220064], [3.397014, 0.233562, 18.90288], [4.75618, 2.520916, 19.515899], [3.397014, 4.768518, 20.141892], [4.75618, 7.015633, 20.797578], [3.397014, 1.164961, 0.329285], [4.75618, 3.412075, 0.98497], [3.397014, 5.659678, 1.610963], [4.75618, 7.947032, 2.223982], [3.397014, 2.05778, 2.906798], [4.75618, 4.274973, 3.576485], [3.397014, 6.612492, 4.125717], [4.75618, 0.633068, 4.744258], [4.75618, 3.47003, 15.294155], [3.397014, 5.645598, 14.675613], [4.75618, 7.983117, 14.126381], [3.397014, 2.045318, 13.456694], [4.75618, 4.311058, 12.773879], [3.397014, 6.598411, 12.160859], [4.75618, 0.691023, 11.534866], [3.397014, 2.938137, 10.879181], [4.75618, 5.242457, 10.247682], [3.397014, 7.489571, 9.591996], [4.75618, 1.582182, 8.966003], [3.397014, 3.869536, 8.352984], [4.75618, 6.135276, 7.670168], [3.397014, 0.197477, 7.000481], [4.75618, 2.534996, 6.451249], [3.397014, 4.710563, 5.832708], [6.115345, 7.547526, 16.382604], [7.47451, 1.568102, 17.001145], [6.115345, 3.905621, 17.550378], [7.47451, 6.122814, 18.220064], [6.115345, 0.233562, 18.90288], [7.47451, 2.520916, 19.515899], [6.115345, 4.768518, 20.141892], [7.47451, 7.015633, 20.797578], [6.115345, 1.164961, 0.329285], [7.47451, 3.412075, 0.98497], [6.115345, 5.659678, 1.610963], [7.47451, 7.947032, 2.223982], [6.115345, 2.05778, 2.906798], [7.47451, 4.274973, 3.576485], [6.115345, 6.612492, 4.125717], [7.47451, 0.633068, 4.744258], [7.47451, 3.47003, 15.294155], [6.115345, 5.645598, 14.675613], [7.47451, 7.983117, 14.126381], [6.115345, 2.045318, 13.456694], [7.47451, 4.311058, 12.773879], [6.115345, 6.598411, 12.160859], [7.47451, 0.691023, 11.534866], [6.115345, 2.938137, 10.879181], [7.47451, 5.242457, 10.247682], [6.115345, 7.489571, 9.591996], [7.47451, 1.582182, 8.966003], [6.115345, 3.869536, 8.352984], [7.47451, 6.135276, 7.670168], [6.115345, 0.197477, 7.000481], [7.47451, 2.534996, 6.451249], [6.115345, 4.710563, 5.832708]]}, "relaxed_by_dft_angstrom": {"symbols": ["Ir", "Ir", "Ir", "Ir", "Ir", "Ir", "Ir", "Ir", "Ir", "Ir", "Ir", "Ir", "Ir", "Ir", "Ir", "Ir", "Ir", "Ir", "Ir", "Ir", "Ir", "Ir", "Ir", "Ir", "Ir", "Ir", "Ir", "Ir", "Ir", "Ir", "Ir", "Ir", "Ir", "Ir", "Ir", "Ir", "Ir", "Ir", "Ir", "Ir", "Ir", "Ir", "Ir", "Ir", "Ir", "Ir", "Ir", "Ir", "Ir", "Ir", "Ir", "Ir", "Ir", "Ir", "Ir", "Ir", "Ir", "Ir", "Ir", "Ir", "Ir", "Ir", "Ir", "Ir", "Ir", "Ir", "Ir", "Ir", "Ir", "Ir", "Ir", "Ir", "Ir", "Ir", "Ir", "Ir", "Ir", "Ir", "Ir", "Ir", "Ir", "Ir", "Ir", "Ir", "Ir", "Ir", "Ir", "Ir", "Ir", "Ir", "Ir", "Ir", "Ir", "Ir", "Ir", "Ir"], "cell": [[8.154992, 0.0, 0.0], [0.0, 8.154992, 0.0], [0.0, 0.0, 21.099792]], "positions": [[0.678684, 7.545888, 16.38492], [2.037849, 1.570684, 17.001406], [0.678684, 3.912919, 17.555837], [2.037849, 6.133328, 18.237597], [0.678684, 0.245421, 18.905398], [2.037849, 2.519576, 19.513213], [0.678684, 4.77002, 20.144828], [2.037849, 7.016906, 20.796733], [0.678684, 1.163688, 0.330129], [2.037849, 3.410573, 0.982035], [0.678684, 5.661018, 1.613649], [2.037849, 7.935173, 2.221464], [0.678684, 2.047265, 2.889265], [2.037849, 4.267675, 3.571025], [0.678684, 6.609909, 4.125457], [2.037849, 0.634706, 4.741943], [2.037849, 3.468392, 15.291839], [0.678684, 5.64818, 14.675353], [2.037849, 7.990415, 14.120921], [0.678684, 2.055832, 13.439161], [2.037849, 4.322917, 12.77136], [0.678684, 6.597072, 12.163545], [2.037849, 0.692524, 11.531931], [0.678684, 2.93941, 10.880025], [2.037849, 5.241184, 10.246837], [0.678684, 7.488069, 9.594932], [2.037849, 1.583522, 8.963317], [0.678684, 3.857677, 8.355502], [2.037849, 6.124761, 7.687701], [0.678684, 0.190179, 7.005941], [2.037849, 2.532413, 6.45151], [0.678684, 4.712202, 5.835024], [3.397014, 7.545888, 16.38492], [4.75618, 1.570684, 17.001406], [3.397014, 3.912919, 17.555837], [4.75618, 6.133328, 18.237597], [3.397014, 0.245421, 18.905398], [4.75618, 2.519576, 19.513213], [3.397014, 4.77002, 20.144828], [4.75618, 7.016906, 20.796733], [3.397014, 1.163688, 0.330129], [4.75618, 3.410573, 0.982035], [3.397014, 5.661018, 1.613649], [4.75618, 7.935173, 2.221464], [3.397014, 2.047265, 2.889265], [4.75618, 4.267675, 3.571025], [3.397014, 6.609909, 4.125457], [4.75618, 0.634706, 4.741943], [4.75618, 3.468392, 15.291839], [3.397014, 5.64818, 14.675353], [4.75618, 7.990415, 14.120921], [3.397014, 2.055832, 13.439161], [4.75618, 4.322917, 12.77136], [3.397014, 6.597072, 12.163545], [4.75618, 0.692524, 11.531931], [3.397014, 2.93941, 10.880025], [4.75618, 5.241184, 10.246837], [3.397014, 7.488069, 9.594932], [4.75618, 1.583522, 8.963317], [3.397014, 3.857677, 8.355502], [4.75618, 6.124761, 7.687701], [3.397014, 0.190179, 7.005941], [4.75618, 2.532413, 6.45151], [3.397014, 4.712202, 5.835024], [6.115345, 7.545888, 16.38492], [7.47451, 1.570684, 17.001406], [6.115345, 3.912919, 17.555837], [7.47451, 6.133328, 18.237597], [6.115345, 0.245421, 18.905398], [7.47451, 2.519576, 19.513213], [6.115345, 4.77002, 20.144828], [7.47451, 7.016906, 20.796733], [6.115345, 1.163688, 0.330129], [7.47451, 3.410573, 0.982035], [6.115345, 5.661018, 1.613649], [7.47451, 7.935173, 2.221464], [6.115345, 2.047265, 2.889265], [7.47451, 4.267675, 3.571025], [6.115345, 6.609909, 4.125457], [7.47451, 0.634706, 4.741943], [7.47451, 3.468392, 15.291839], [6.115345, 5.64818, 14.675353], [7.47451, 7.990415, 14.120921], [6.115345, 2.055832, 13.439161], [7.47451, 4.322917, 12.77136], [6.115345, 6.597072, 12.163545], [7.47451, 0.692524, 11.531931], [6.115345, 2.93941, 10.880025], [7.47451, 5.241184, 10.246837], [6.115345, 7.488069, 9.594932], [7.47451, 1.583522, 8.963317], [6.115345, 3.857677, 8.355502], [7.47451, 6.124761, 7.687701], [6.115345, 0.190179, 7.005941], [7.47451, 2.532413, 6.45151], [6.115345, 4.712202, 5.835024]]}}, {"cell": "Σ9(221) tilt boundary with one Zn", "site": "in place of one Ir, 0.0 Å from site 2, with like sites only 2.72 Å apart, 10 neighbours at 2.55–2.77 Å and the next at 3.33", "energy_from_the_grain_eV": -0.191, "k_mesh": [4, 4, 2], "energy_eV": -1138443.3720916563, "stress_GPa": [[2.0191, -0.0, -0.0], [-0.0, 0.288, -0.0929], [-0.0, -0.0929, -0.4126]], "total_site_moment_bohr_magnetons": 0.0, "start_made_by": "relaxation in the learned potential PET-OMat", "start_angstrom": {"symbols": ["Ir", "Ir", "Ir", "Ir", "Ir", "Ir", "Ir", "Ir", "Ir", "Ir", "Ir", "Ir", "Ir", "Ir", "Ir", "Ir", "Ir", "Ir", "Ir", "Ir", "Ir", "Ir", "Ir", "Ir", "Ir", "Ir", "Ir", "Ir", "Ir", "Ir", "Ir", "Ir", "Ir", "Ir", "Ir", "Ir", "Ir", "Ir", "Ir", "Ir", "Ir", "Ir", "Ir", "Ir", "Ir", "Ir", "Ir", "Ir", "Ir", "Ir", "Ir", "Ir", "Ir", "Ir", "Ir", "Ir", "Ir", "Ir", "Ir", "Ir", "Ir", "Ir", "Ir", "Ir", "Ir", "Ir", "Ir", "Ir", "Ir", "Ir", "Ir", "Ir", "Ir", "Ir", "Ir", "Ir", "Ir", "Ir", "Ir", "Ir", "Ir", "Zn", "Ir", "Ir", "Ir", "Ir", "Ir", "Ir", "Ir", "Ir", "Ir", "Ir", "Ir", "Ir", "Ir", "Ir"], "cell": [[8.154992, 0.0, 0.0], [0.0, 8.154992, 0.0], [0.0, 0.0, 21.099792]], "positions": [[0.671762, 7.564721, 16.383349], [2.038793, 1.578255, 17.015068], [0.672516, 3.927983, 17.537549], [2.038793, 6.144846, 18.239552], [0.681707, 0.251221, 18.91305], [2.038793, 2.532515, 19.515495], [0.677875, 4.782944, 20.141639], [2.038793, 7.02428, 20.801135], [0.680949, 1.173158, 0.336365], [2.038793, 3.422467, 0.982387], [0.679299, 5.670215, 1.616449], [2.038793, 7.942877, 2.226257], [0.680438, 2.057516, 2.89357], [2.038793, 4.276928, 3.572197], [0.679364, 6.616497, 4.130926], [2.038793, 0.642043, 4.746196], [2.038793, 3.45027, 15.287221], [0.692069, 5.634747, 14.684495], [2.038793, 7.970581, 14.122246], [0.676825, 2.050526, 13.442381], [2.038793, 4.295057, 12.782004], [0.670744, 6.586625, 12.183509], [2.038793, 0.682726, 11.538945], [0.677685, 2.93641, 10.879912], [2.038793, 5.238059, 10.25613], [0.679944, 7.484949, 9.600584], [2.038793, 1.591973, 8.985942], [0.678889, 3.858194, 8.357514], [2.038793, 6.124042, 7.694638], [0.682641, 0.187985, 7.010051], [2.038793, 2.529813, 6.462296], [0.681069, 4.710844, 5.837487], [3.405824, 7.564721, 16.383349], [4.749722, 1.593103, 17.0338], [3.40507, 3.927983, 17.537549], [4.763056, 6.146394, 18.225093], [3.395879, 0.251221, 18.91305], [4.754108, 2.532328, 19.526764], [3.399711, 4.782944, 20.141639], [4.758874, 7.02603, 20.797949], [3.396637, 1.173158, 0.336365], [4.756617, 3.422106, 0.98682], [3.398287, 5.670215, 1.616449], [4.757223, 7.94361, 2.224811], [3.397148, 2.057516, 2.89357], [4.756941, 4.275288, 3.575993], [3.398222, 6.616497, 4.130926], [4.758067, 0.641299, 4.74647], [4.785455, 3.457051, 15.288475], [3.385517, 5.634747, 14.684495], [4.747028, 7.98672, 14.122458], [3.400761, 2.050526, 13.442381], [4.760525, 4.324162, 12.769005], [3.406842, 6.586625, 12.183509], [4.759367, 0.683889, 11.538447], [3.399901, 2.93641, 10.879912], [4.759427, 5.2425, 10.252653], [3.397642, 7.484949, 9.600584], [4.756471, 1.582989, 8.963818], [3.398697, 3.858194, 8.357514], [4.755219, 6.121564, 7.690584], [3.394945, 0.187985, 7.010051], [4.757052, 2.534308, 6.455973], [3.396517, 4.710844, 5.837487], [6.116289, 7.611545, 16.366734], [7.482856, 1.593103, 17.0338], [6.116289, 3.916294, 17.564855], [7.469522, 6.146394, 18.225093], [6.116289, 0.261986, 18.909514], [7.47847, 2.532328, 19.526764], [6.116289, 4.783176, 20.146313], [7.473704, 7.02603, 20.797949], [6.116289, 1.173954, 0.334808], [7.475961, 3.422106, 0.98682], [6.116289, 5.670455, 1.618141], [7.475355, 7.94361, 2.224811], [6.116289, 2.056106, 2.893691], [7.475637, 4.275288, 3.575993], [6.116289, 6.616065, 4.130867], [7.474511, 0.641299, 4.74647], [7.447122, 3.457051, 15.288475], [6.116289, 5.652657, 14.761342], [7.48555, 7.98672, 14.122458], [6.116289, 2.064692, 13.439948], [7.472053, 4.324162, 12.769005], [6.116289, 6.586743, 12.170942], [7.473211, 0.683889, 11.538447], [6.116289, 2.935061, 10.891034], [7.473151, 5.2425, 10.252653], [6.116289, 7.491645, 9.585167], [7.476106, 1.582989, 8.963818], [6.116289, 3.856739, 8.362149], [7.477359, 6.121564, 7.690584], [6.116289, 0.190754, 7.020499], [7.475526, 2.534308, 6.455973], [6.116289, 4.712187, 5.838584]]}, "relaxed_by_dft_angstrom": {"symbols": ["Ir", "Ir", "Ir", "Ir", "Ir", "Ir", "Ir", "Ir", "Ir", "Ir", "Ir", "Ir", "Ir", "Ir", "Ir", "Ir", "Ir", "Ir", "Ir", "Ir", "Ir", "Ir", "Ir", "Ir", "Ir", "Ir", "Ir", "Ir", "Ir", "Ir", "Ir", "Ir", "Ir", "Ir", "Ir", "Ir", "Ir", "Ir", "Ir", "Ir", "Ir", "Ir", "Ir", "Ir", "Ir", "Ir", "Ir", "Ir", "Ir", "Ir", "Ir", "Ir", "Ir", "Ir", "Ir", "Ir", "Ir", "Ir", "Ir", "Ir", "Ir", "Ir", "Ir", "Ir", "Ir", "Ir", "Ir", "Ir", "Ir", "Ir", "Ir", "Ir", "Ir", "Ir", "Ir", "Ir", "Ir", "Ir", "Ir", "Ir", "Ir", "Zn", "Ir", "Ir", "Ir", "Ir", "Ir", "Ir", "Ir", "Ir", "Ir", "Ir", "Ir", "Ir", "Ir", "Ir"], "cell": [[8.154992, 0.0, 0.0], [0.0, 8.154992, 0.0], [0.0, 0.0, 21.099792]], "positions": [[0.679363, 7.561076, 16.389769], [2.038793, 1.576932, 17.00789], [0.67352, 3.92357, 17.545961], [2.038793, 6.139499, 18.238241], [0.68323, 0.251125, 18.919974], [2.038793, 2.532636, 19.513304], [0.678658, 4.783079, 20.144851], [2.038793, 7.022643, 20.799326], [0.681303, 1.174291, 0.334986], [2.038793, 3.420936, 0.983624], [0.679461, 5.670759, 1.617236], [2.038793, 7.94499, 2.226009], [0.679767, 2.059452, 2.895858], [2.038793, 4.280938, 3.570994], [0.679437, 6.617197, 4.130467], [2.038793, 0.642534, 4.744906], [2.038793, 3.457731, 15.292318], [0.697753, 5.641961, 14.679023], [2.038793, 7.970747, 14.129184], [0.674404, 2.050351, 13.442603], [2.038793, 4.287074, 12.783248], [0.670187, 6.58678, 12.178126], [2.038793, 0.680452, 11.545345], [0.681233, 2.935277, 10.879881], [2.038793, 5.23814, 10.256031], [0.678866, 7.48508, 9.603055], [2.038793, 1.588107, 8.984484], [0.68012, 3.860244, 8.359043], [2.038793, 6.126214, 7.69478], [0.684723, 0.188074, 7.006327], [2.038793, 2.530378, 6.462188], [0.680225, 4.711183, 5.836942], [3.398223, 7.561076, 16.389769], [4.745483, 1.587272, 17.018764], [3.404066, 3.92357, 17.545961], [4.76309, 6.143444, 18.226384], [3.394356, 0.251125, 18.919974], [4.754166, 2.532499, 19.524602], [3.398928, 4.783079, 20.144851], [4.761921, 7.028214, 20.798868], [3.396283, 1.174291, 0.334986], [4.75741, 3.422079, 0.986539], [3.398125, 5.670759, 1.617236], [4.757407, 7.947057, 2.226397], [3.397819, 2.059452, 2.895858], [4.758082, 4.278841, 3.572514], [3.398149, 6.617197, 4.130467], [4.756886, 0.642436, 4.748188], [4.788963, 3.465403, 15.293707], [3.379833, 5.641961, 14.679023], [4.749858, 7.984543, 14.133768], [3.403182, 2.050351, 13.442603], [4.758778, 4.318245, 12.765539], [3.407399, 6.58678, 12.178126], [4.759099, 0.687795, 11.539356], [3.396353, 2.935277, 10.879881], [4.763405, 5.242676, 10.254499], [3.39872, 7.48508, 9.603055], [4.75721, 1.581908, 8.963918], [3.397466, 3.860244, 8.359043], [4.753952, 6.124392, 7.685286], [3.392863, 0.188074, 7.006327], [4.758327, 2.535366, 6.461809], [3.397361, 4.711183, 5.836942], [6.116289, 7.587764, 16.36752], [7.487095, 1.587272, 17.018764], [6.116289, 3.912963, 17.569802], [7.469488, 6.143444, 18.226384], [6.116289, 0.263385, 18.895785], [7.478412, 2.532499, 19.524602], [6.116289, 4.781708, 20.146075], [7.470657, 7.028214, 20.798868], [6.116289, 1.172554, 0.330604], [7.475168, 3.422079, 0.986539], [6.116289, 5.669867, 1.617831], [7.47517, 7.947057, 2.226397], [6.116289, 2.056392, 2.896002], [7.474496, 4.278841, 3.572514], [6.116289, 6.616076, 4.129808], [7.475692, 0.642436, 4.748188], [7.443615, 3.465403, 15.293707], [6.116289, 5.645058, 14.720206], [7.48272, 7.984543, 14.133768], [6.116289, 2.059918, 13.452122], [7.4738, 4.318245, 12.765539], [6.116289, 6.597702, 12.167511], [7.473479, 0.687795, 11.539356], [6.116289, 2.933003, 10.892005], [7.469173, 5.242676, 10.254499], [6.116289, 7.497236, 9.583406], [7.475368, 1.581908, 8.963918], [6.116289, 3.861399, 8.367347], [7.478626, 6.124392, 7.685286], [6.116289, 0.192296, 7.021574], [7.474251, 2.535366, 6.461809], [6.116289, 4.711936, 5.840231]]}}, {"cell": "Σ9(221) tilt boundary with one Zn", "site": "in place of one Ir, 0.1 Å from site 6, with like sites only 2.70 Å apart, 12 neighbours at 2.67–2.76 Å and the next at 3.78", "energy_from_the_grain_eV": -0.11, "k_mesh": [4, 4, 2], "energy_eV": -1138443.2915921793, "stress_GPa": [[1.9961, -0.0, -0.0], [-0.0, 0.4469, -0.1847], [-0.0, -0.1847, -0.4392]], "total_site_moment_bohr_magnetons": 0.0, "start_made_by": "relaxation in the learned potential PET-OMat", "start_angstrom": {"symbols": ["Ir", "Ir", "Ir", "Ir", "Ir", "Ir", "Ir", "Ir", "Ir", "Ir", "Zn", "Ir", "Ir", "Ir", "Ir", "Ir", "Ir", "Ir", "Ir", "Ir", "Ir", "Ir", "Ir", "Ir", "Ir", "Ir", "Ir", "Ir", "Ir", "Ir", "Ir", "Ir", "Ir", "Ir", "Ir", "Ir", "Ir", "Ir", "Ir", "Ir", "Ir", "Ir", "Ir", "Ir", "Ir", "Ir", "Ir", "Ir", "Ir", "Ir", "Ir", "Ir", "Ir", "Ir", "Ir", "Ir", "Ir", "Ir", "Ir", "Ir", "Ir", "Ir", "Ir", "Ir", "Ir", "Ir", "Ir", "Ir", "Ir", "Ir", "Ir", "Ir", "Ir", "Ir", "Ir", "Ir", "Ir", "Ir", "Ir", "Ir", "Ir", "Ir", "Ir", "Ir", "Ir", "Ir", "Ir", "Ir", "Ir", "Ir", "Ir", "Ir", "Ir", "Ir", "Ir", "Ir"], "cell": [[8.154992, 0.0, 0.0], [0.0, 8.154992, 0.0], [0.0, 0.0, 21.099792]], "positions": [[0.679628, 7.550244, 16.38901], [2.037713, 1.57324, 17.000908], [0.679628, 3.922033, 17.564992], [2.040354, 6.136693, 18.237262], [0.679628, 0.247427, 18.911769], [2.038076, 2.516907, 19.518827], [0.679628, 4.767904, 20.137043], [2.040556, 7.015491, 20.791802], [0.679628, 1.15258, 0.339931], [2.03978, 3.400479, 0.982371], [0.679628, 5.649323, 1.658732], [2.044764, 7.938867, 2.222239], [0.679628, 2.056945, 2.887092], [2.04029, 4.251589, 3.592419], [0.679628, 6.624703, 4.140778], [2.040958, 0.638761, 4.743857], [2.036703, 3.476491, 15.299514], [0.679628, 5.65605, 14.678009], [2.03931, 7.997538, 14.125042], [0.679628, 2.063302, 13.44338], [2.039022, 4.329947, 12.77633], [0.679628, 6.605228, 12.167437], [2.038604, 0.701552, 11.536553], [0.679628, 2.9492, 10.884143], [2.038691, 5.249123, 10.250173], [0.679628, 7.497508, 9.600251], [2.038913, 1.594279, 8.967935], [0.679628, 3.868496, 8.353975], [2.037451, 6.136482, 7.693788], [0.679628, 0.204032, 7.015117], [2.039356, 2.540954, 6.453665], [0.679628, 4.717293, 5.82856], [3.400196, 7.550967, 16.384789], [4.757124, 1.573869, 17.028907], [3.398406, 3.914363, 17.563572], [4.757124, 6.134521, 18.24506], [3.398508, 0.244946, 18.903385], [4.757124, 2.529419, 19.52317], [3.38687, 4.77504, 20.163567], [4.757124, 7.030775, 20.811258], [3.39831, 1.155884, 0.332609], [4.757124, 3.413094, 0.988595], [3.396109, 5.656909, 1.619881], [4.757124, 7.926097, 2.230243], [3.39738, 2.047951, 2.893702], [4.757124, 4.244015, 3.581542], [3.384878, 6.603602, 4.113256], [4.757124, 0.62366, 4.749614], [4.757124, 3.47191, 15.299343], [3.398012, 5.654243, 14.679064], [4.757124, 7.994205, 14.120161], [3.398845, 2.063106, 13.445388], [4.757124, 4.330053, 12.776389], [3.397527, 6.60436, 12.16653], [4.757124, 0.700095, 11.534114], [3.397791, 2.947646, 10.885389], [4.757124, 5.249517, 10.250664], [3.3986, 7.497499, 9.59847], [4.757124, 1.594368, 8.966117], [3.397825, 3.8649, 8.359554], [4.757124, 6.13377, 7.688126], [3.397063, 0.20276, 7.013178], [4.757124, 2.542243, 6.448521], [3.3987, 4.726763, 5.843045], [6.114052, 7.550967, 16.384789], [7.476534, 1.57324, 17.000908], [6.115842, 3.914363, 17.563572], [7.473894, 6.136693, 18.237262], [6.115739, 0.244946, 18.903385], [7.476172, 2.516907, 19.518827], [6.127378, 4.77504, 20.163567], [7.473692, 7.015491, 20.791802], [6.115937, 1.155884, 0.332609], [7.474467, 3.400479, 0.982371], [6.118139, 5.656909, 1.619881], [7.469484, 7.938867, 2.222239], [6.116868, 2.047951, 2.893702], [7.473957, 4.251589, 3.592419], [6.129369, 6.603602, 4.113256], [7.47329, 0.638761, 4.743857], [7.477544, 3.476491, 15.299514], [6.116236, 5.654243, 14.679064], [7.474937, 7.997538, 14.125042], [6.115402, 2.063106, 13.445388], [7.475226, 4.329947, 12.77633], [6.116721, 6.60436, 12.16653], [7.475644, 0.701552, 11.536553], [6.116457, 2.947646, 10.885389], [7.475557, 5.249123, 10.250173], [6.115648, 7.497499, 9.59847], [7.475334, 1.594279, 8.967935], [6.116423, 3.8649, 8.359554], [7.476797, 6.136482, 7.693788], [6.117185, 0.20276, 7.013178], [7.474892, 2.540954, 6.453665], [6.115548, 4.726763, 5.843045]]}, "relaxed_by_dft_angstrom": {"symbols": ["Ir", "Ir", "Ir", "Ir", "Ir", "Ir", "Ir", "Ir", "Ir", "Ir", "Zn", "Ir", "Ir", "Ir", "Ir", "Ir", "Ir", "Ir", "Ir", "Ir", "Ir", "Ir", "Ir", "Ir", "Ir", "Ir", "Ir", "Ir", "Ir", "Ir", "Ir", "Ir", "Ir", "Ir", "Ir", "Ir", "Ir", "Ir", "Ir", "Ir", "Ir", "Ir", "Ir", "Ir", "Ir", "Ir", "Ir", "Ir", "Ir", "Ir", "Ir", "Ir", "Ir", "Ir", "Ir", "Ir", "Ir", "Ir", "Ir", "Ir", "Ir", "Ir", "Ir", "Ir", "Ir", "Ir", "Ir", "Ir", "Ir", "Ir", "Ir", "Ir", "Ir", "Ir", "Ir", "Ir", "Ir", "Ir", "Ir", "Ir", "Ir", "Ir", "Ir", "Ir", "Ir", "Ir", "Ir", "Ir", "Ir", "Ir", "Ir", "Ir", "Ir", "Ir", "Ir", "Ir"], "cell": [[8.154992, 0.0, 0.0], [0.0, 8.154992, 0.0], [0.0, 0.0, 21.099792]], "positions": [[0.679628, 7.544842, 16.392377], [2.037889, 1.569271, 16.997335], [0.679628, 3.922201, 17.561447], [2.038795, 6.132874, 18.233949], [0.679628, 0.247121, 18.910892], [2.036941, 2.512168, 19.51925], [0.679628, 4.763612, 20.142471], [2.034193, 7.012486, 20.792393], [0.679628, 1.151086, 0.340331], [2.040327, 3.395454, 0.980559], [0.679628, 5.634016, 1.658279], [2.041766, 7.934433, 2.224493], [0.679628, 2.057017, 2.891496], [2.037208, 4.253882, 3.596487], [0.679628, 6.621295, 4.143183], [2.042413, 0.63626, 4.744904], [2.039121, 3.479123, 15.300035], [0.679628, 5.657373, 14.674847], [2.03868, 8.001137, 14.127893], [0.679628, 2.066473, 13.447258], [2.038748, 4.331789, 12.774333], [0.679628, 6.607589, 12.166533], [2.038096, 0.704542, 11.537889], [0.679628, 2.950971, 10.882846], [2.039862, 5.252545, 10.249822], [0.679628, 7.502187, 9.601004], [2.038542, 1.597052, 8.96858], [0.679628, 3.871672, 8.355126], [2.037388, 6.142438, 7.692417], [0.679628, 0.206557, 7.009849], [2.037308, 2.544664, 6.449698], [0.679628, 4.724794, 5.835446], [3.400154, 7.544699, 16.386675], [4.757124, 1.571486, 17.030133], [3.39778, 3.908022, 17.565908], [4.757124, 6.128313, 18.244228], [3.400366, 0.241513, 18.902253], [4.757124, 2.528587, 19.524417], [3.390053, 4.771702, 20.165962], [4.757124, 7.026027, 20.809068], [3.400874, 1.146679, 0.334294], [4.757124, 3.414162, 0.993453], [3.388297, 5.653153, 1.622765], [4.757124, 7.923506, 2.225029], [3.395931, 2.047551, 2.891059], [4.757124, 4.237911, 3.59031], [3.385503, 6.602198, 4.108235], [4.757124, 0.623948, 4.748032], [4.757124, 3.473812, 15.298593], [3.398327, 5.65703, 14.676336], [4.757124, 7.999009, 14.122031], [3.399262, 2.065466, 13.446664], [4.757124, 4.330549, 12.775818], [3.397694, 6.607851, 12.166156], [4.757124, 0.701991, 11.534267], [3.398279, 2.949292, 10.882963], [4.757124, 5.252732, 10.25056], [3.398482, 7.501694, 9.599088], [4.757124, 1.598131, 8.964097], [3.397264, 3.870453, 8.356314], [4.757124, 6.141602, 7.686923], [3.398149, 0.206042, 7.012784], [4.757124, 2.54764, 6.441944], [3.398772, 4.733704, 5.84545], [6.114093, 7.544699, 16.386675], [7.476359, 1.569271, 16.997335], [6.116467, 3.908022, 17.565908], [7.475453, 6.132874, 18.233949], [6.113882, 0.241513, 18.902253], [7.477306, 2.512168, 19.51925], [6.124195, 4.771702, 20.165962], [7.480055, 7.012486, 20.792393], [6.113373, 1.146679, 0.334294], [7.47392, 3.395454, 0.980559], [6.12595, 5.653153, 1.622765], [7.472482, 7.934433, 2.224493], [6.118317, 2.047551, 2.891059], [7.477039, 4.253882, 3.596487], [6.128745, 6.602198, 4.108235], [7.471834, 0.63626, 4.744904], [7.475127, 3.479123, 15.300035], [6.11592, 5.65703, 14.676336], [7.475568, 8.001137, 14.127893], [6.114986, 2.065466, 13.446664], [7.475499, 4.331789, 12.774333], [6.116554, 6.607851, 12.166156], [7.476151, 0.704542, 11.537889], [6.115969, 2.949292, 10.882963], [7.474386, 5.252545, 10.249822], [6.115766, 7.501694, 9.599088], [7.475706, 1.597052, 8.96858], [6.116984, 3.870453, 8.356314], [7.476859, 6.142438, 7.692417], [6.116098, 0.206042, 7.012784], [7.47694, 2.544664, 6.449698], [6.115476, 4.733704, 5.84545]]}}, {"cell": "Σ9(221) tilt boundary with one Zn", "site": "in place of one Ir, 0.1 Å from site 4, with like sites only 2.72 Å apart, 11 neighbours at 2.66–2.83 Å and the next at 3.73", "energy_from_the_grain_eV": -0.057, "k_mesh": [4, 4, 2], "energy_eV": -1138443.237755674, "stress_GPa": [[1.7745, -0.0, -0.0], [-0.0, 0.1916, 0.0703], [-0.0, 0.0703, -0.3787]], "total_site_moment_bohr_magnetons": 0.0, "start_made_by": "relaxation in the learned potential PET-OMat", "start_angstrom": {"symbols": ["Ir", "Ir", "Ir", "Ir", "Ir", "Ir", "Ir", "Ir", "Ir", "Ir", "Ir", "Ir", "Ir", "Ir", "Ir", "Ir", "Ir", "Ir", "Ir", "Ir", "Ir", "Ir", "Ir", "Ir", "Ir", "Ir", "Ir", "Ir", "Zn", "Ir", "Ir", "Ir", "Ir", "Ir", "Ir", "Ir", "Ir", "Ir", "Ir", "Ir", "Ir", "Ir", "Ir", "Ir", "Ir", "Ir", "Ir", "Ir", "Ir", "Ir", "Ir", "Ir", "Ir", "Ir", "Ir", "Ir", "Ir", "Ir", "Ir", "Ir", "Ir", "Ir", "Ir", "Ir", "Ir", "Ir", "Ir", "Ir", "Ir", "Ir", "Ir", "Ir", "Ir", "Ir", "Ir", "Ir", "Ir", "Ir", "Ir", "Ir", "Ir", "Ir", "Ir", "Ir", "Ir", "Ir", "Ir", "Ir", "Ir", "Ir", "Ir", "Ir", "Ir", "Ir", "Ir", "Ir"], "cell": [[8.154992, 0.0, 0.0], [0.0, 8.154992, 0.0], [0.0, 0.0, 21.099792]], "positions": [[0.680287, 7.554024, 16.390533], [2.038793, 1.579013, 17.008697], [0.679739, 3.921898, 17.558291], [2.038793, 6.143853, 18.244648], [0.679654, 0.255919, 18.911049], [2.038793, 2.530419, 19.519253], [0.679912, 4.780515, 20.150301], [2.038793, 7.030251, 20.802844], [0.680029, 1.174265, 0.338104], [2.038793, 3.423, 0.989087], [0.681073, 5.67861, 1.616273], [2.038793, 7.945823, 2.23562], [0.680206, 2.059486, 2.897052], [2.038793, 4.284245, 3.571205], [0.681337, 6.620211, 4.144946], [2.038793, 0.646773, 4.758655], [2.038793, 3.468918, 15.29203], [0.678108, 5.649293, 14.687536], [2.038793, 7.984269, 14.121711], [0.679739, 2.050291, 13.450124], [2.038793, 4.318635, 12.786802], [0.681002, 6.592805, 12.16607], [2.038793, 0.688667, 11.532975], [0.681842, 2.93861, 10.888918], [2.038793, 5.23588, 10.252951], [0.682084, 7.474539, 9.596846], [2.038793, 1.567334, 8.968637], [0.681943, 3.855842, 8.36711], [2.038793, 6.152803, 7.572045], [0.671588, 0.221901, 7.026314], [2.038793, 2.540289, 6.476563], [0.674198, 4.675133, 5.823482], [3.397299, 7.554024, 16.390533], [4.75753, 1.577405, 17.007459], [3.397847, 3.921898, 17.558291], [4.757158, 6.143043, 18.244302], [3.397932, 0.255919, 18.911049], [4.756861, 2.529696, 19.519396], [3.397674, 4.780515, 20.150301], [4.757744, 7.028566, 20.802585], [3.397557, 1.174265, 0.338104], [4.75693, 3.421964, 0.989036], [3.396513, 5.67861, 1.616273], [4.7563, 7.945179, 2.229402], [3.39738, 2.059486, 2.897052], [4.755768, 4.290203, 3.561811], [3.39625, 6.620211, 4.144946], [4.758876, 0.645713, 4.745155], [4.760648, 3.466803, 15.294139], [3.399478, 5.649293, 14.687536], [4.756442, 7.987213, 14.128301], [3.397848, 2.050291, 13.450124], [4.756635, 4.323732, 12.777704], [3.396584, 6.592805, 12.16607], [4.752857, 0.685263, 11.536352], [3.395745, 2.93861, 10.888918], [4.746668, 5.243032, 10.242193], [3.395502, 7.474539, 9.596846], [4.75669, 1.582021, 8.974882], [3.395643, 3.855842, 8.36711], [4.780596, 6.112508, 7.698098], [3.405998, 0.221901, 7.026314], [4.763624, 2.525683, 6.468445], [3.403388, 4.675133, 5.823482], [6.116289, 7.552778, 16.389801], [7.475048, 1.577405, 17.007459], [6.116289, 3.922064, 17.559234], [7.475421, 6.143043, 18.244302], [6.116289, 0.255016, 18.911427], [7.475717, 2.529696, 19.519396], [6.116289, 4.78024, 20.150979], [7.474834, 7.028566, 20.802585], [6.116289, 1.173994, 0.337235], [7.475648, 3.421964, 0.989036], [6.116289, 5.673168, 1.622878], [7.476278, 7.945179, 2.229402], [6.116289, 2.06126, 2.894714], [7.47681, 4.290203, 3.561811], [6.116289, 6.617117, 4.142153], [7.473702, 0.645713, 4.745155], [7.47193, 3.466803, 15.294139], [6.116289, 5.648615, 14.680907], [7.476137, 7.987213, 14.128301], [6.116289, 2.045367, 13.423252], [7.475943, 4.323732, 12.777704], [6.116289, 6.594677, 12.167383], [7.479721, 0.685263, 11.536352], [6.116289, 2.940565, 10.88823], [7.48591, 5.243032, 10.242193], [6.116289, 7.503025, 9.590536], [7.475888, 1.582021, 8.974882], [6.116289, 3.856287, 8.365655], [7.451983, 6.112508, 7.698098], [6.116289, 0.169368, 6.998653], [7.468954, 2.525683, 6.468445], [6.116289, 4.686096, 5.836988]]}, "relaxed_by_dft_angstrom": {"symbols": ["Ir", "Ir", "Ir", "Ir", "Ir", "Ir", "Ir", "Ir", "Ir", "Ir", "Ir", "Ir", "Ir", "Ir", "Ir", "Ir", "Ir", "Ir", "Ir", "Ir", "Ir", "Ir", "Ir", "Ir", "Ir", "Ir", "Ir", "Ir", "Zn", "Ir", "Ir", "Ir", "Ir", "Ir", "Ir", "Ir", "Ir", "Ir", "Ir", "Ir", "Ir", "Ir", "Ir", "Ir", "Ir", "Ir", "Ir", "Ir", "Ir", "Ir", "Ir", "Ir", "Ir", "Ir", "Ir", "Ir", "Ir", "Ir", "Ir", "Ir", "Ir", "Ir", "Ir", "Ir", "Ir", "Ir", "Ir", "Ir", "Ir", "Ir", "Ir", "Ir", "Ir", "Ir", "Ir", "Ir", "Ir", "Ir", "Ir", "Ir", "Ir", "Ir", "Ir", "Ir", "Ir", "Ir", "Ir", "Ir", "Ir", "Ir", "Ir", "Ir", "Ir", "Ir", "Ir", "Ir"], "cell": [[8.154992, 0.0, 0.0], [0.0, 8.154992, 0.0], [0.0, 0.0, 21.099792]], "positions": [[0.680505, 7.55722, 16.390447], [2.038793, 1.5811, 17.014575], [0.677945, 3.925638, 17.554171], [2.038793, 6.142031, 18.243302], [0.680843, 0.254435, 18.912562], [2.038793, 2.532646, 19.521525], [0.679475, 4.779868, 20.151687], [2.038793, 7.028373, 20.804224], [0.680527, 1.17381, 0.337102], [2.038793, 3.421966, 0.990423], [0.681631, 5.676418, 1.617691], [2.038793, 7.949822, 2.235286], [0.678739, 2.057254, 2.900873], [2.038793, 4.276171, 3.57824], [0.679101, 6.618533, 4.139367], [2.038793, 0.641439, 4.754782], [2.038793, 3.463735, 15.291898], [0.677319, 5.64535, 14.689721], [2.038793, 7.973175, 14.115647], [0.679415, 2.047393, 13.452671], [2.038793, 4.312898, 12.797131], [0.68429, 6.592615, 12.163323], [2.038793, 0.690028, 11.533767], [0.683906, 2.938936, 10.884526], [2.038793, 5.234954, 10.253409], [0.68417, 7.471163, 9.587659], [2.038793, 1.564703, 8.965123], [0.682709, 3.858349, 8.363537], [2.038793, 6.154554, 7.579102], [0.678812, 0.22702, 7.020434], [2.038793, 2.544702, 6.465462], [0.67893, 4.685868, 5.82804], [3.397081, 7.55722, 16.390447], [4.756764, 1.577936, 17.011144], [3.399641, 3.925638, 17.554171], [4.755606, 6.141709, 18.243361], [3.396743, 0.254435, 18.912562], [4.756912, 2.530614, 19.520926], [3.398111, 4.779868, 20.151687], [4.758315, 7.026467, 20.803907], [3.397059, 1.17381, 0.337102], [4.756157, 3.420394, 0.991549], [3.395955, 5.676418, 1.617691], [4.75882, 7.948603, 2.22774], [3.398847, 2.057254, 2.900873], [4.751267, 4.28835, 3.567049], [3.398485, 6.618533, 4.139367], [4.757207, 0.639863, 4.749454], [4.76357, 3.462361, 15.292836], [3.400267, 5.64535, 14.689721], [4.755089, 7.98398, 14.128752], [3.398171, 2.047393, 13.452671], [4.755458, 4.322489, 12.775747], [3.393296, 6.592615, 12.163323], [4.754444, 0.686481, 11.539685], [3.393681, 2.938936, 10.884526], [4.748522, 5.244558, 10.23969], [3.393416, 7.471163, 9.587659], [4.756471, 1.583395, 8.979354], [3.394877, 3.858349, 8.363537], [4.787471, 6.117192, 7.694701], [3.398774, 0.22702, 7.020434], [4.763842, 2.527669, 6.471803], [3.398656, 4.685868, 5.82804], [6.116289, 7.55177, 16.391805], [7.475814, 1.577936, 17.011144], [6.116289, 3.923746, 17.558093], [7.476972, 6.141709, 18.243361], [6.116289, 0.252855, 18.913482], [7.475666, 2.530614, 19.520926], [6.116289, 4.78082, 20.151968], [7.474263, 7.026467, 20.803907], [6.116289, 1.177155, 0.335372], [7.476421, 3.420394, 0.991549], [6.116289, 5.667718, 1.626178], [7.473759, 7.948603, 2.22774], [6.116289, 2.061441, 2.900706], [7.481311, 4.28835, 3.567049], [6.116289, 6.618641, 4.138591], [7.475371, 0.639863, 4.749454], [7.469008, 3.462361, 15.292836], [6.116289, 5.647028, 14.678198], [7.477489, 7.98398, 14.128752], [6.116289, 2.041908, 13.424625], [7.47712, 4.322489, 12.775747], [6.116289, 6.593889, 12.165162], [7.478134, 0.686481, 11.539685], [6.116289, 2.947425, 10.88653], [7.484056, 5.244558, 10.23969], [6.116289, 7.512506, 9.586159], [7.476107, 1.583395, 8.979354], [6.116289, 3.860803, 8.357987], [7.445107, 6.117192, 7.694701], [6.116289, 0.172605, 6.998953], [7.468736, 2.527669, 6.471803], [6.116289, 4.696075, 5.837445]]}}, {"cell": "clean Σ5(100) twist boundary", "k_mesh": [4, 4, 2], "energy_eV": -1194859.4701847893, "stress_GPa": [[1.1588, 0.0, -0.0], [0.0, 1.1588, -0.0], [-0.0, -0.0, -0.0754]], "total_site_moment_bohr_magnetons": 0.0, "start_made_by": "relaxation in the learned potential PET-OMat", "start_angstrom": {"symbols": ["Ir", "Ir", "Ir", "Ir", "Ir", "Ir", "Ir", "Ir", "Ir", "Ir", "Ir", "Ir", "Ir", "Ir", "Ir", "Ir", "Ir", "Ir", "Ir", "Ir", "Ir", "Ir", "Ir", "Ir", "Ir", "Ir", "Ir", "Ir", "Ir", "Ir", "Ir", "Ir", "Ir", "Ir", "Ir", "Ir", "Ir", "Ir", "Ir", "Ir", "Ir", "Ir", "Ir", "Ir", "Ir", "Ir", "Ir", "Ir", "Ir", "Ir", "Ir", "Ir", "Ir", "Ir", "Ir", "Ir", "Ir", "Ir", "Ir", "Ir", "Ir", "Ir", "Ir", "Ir", "Ir", "Ir", "Ir", "Ir", "Ir", "Ir", "Ir", "Ir", "Ir", "Ir", "Ir", "Ir", "Ir", "Ir", "Ir", "Ir", "Ir", "Ir", "Ir", "Ir", "Ir", "Ir", "Ir", "Ir", "Ir", "Ir", "Ir", "Ir", "Ir", "Ir", "Ir", "Ir", "Ir", "Ir", "Ir", "Ir"], "cell": [[8.154992, -2.718331, 0.0], [2.718331, 8.154992, 0.0], [0.0, 0.0, 19.742347]], "positions": [[7.869283, 2.595822, 15.988412], [2.447901, 2.577723, 15.988412], [2.449311, 5.312743, 15.67118], [10.605713, 5.329432, 15.988412], [7.902661, -0.125328, 15.988412], [9.24627, 3.935602, 17.812352], [3.807344, 3.971553, 17.812352], [6.508831, 1.234114, 17.812352], [1.090146, 1.235247, 17.849702], [9.263113, 1.236379, 17.812352], [10.581943, 5.308382, 0.010557], [7.881611, -0.101558, 0.010557], [7.890333, 2.572052, 0.010557], [2.471671, 2.598773, 0.010557], [2.449311, 5.312743, 0.010557], [1.090146, 1.235247, 1.913758], [9.263113, 1.236379, 1.951109], [9.24627, 3.935602, 1.951109], [3.807344, 3.971553, 1.951109], [6.508831, 1.234114, 1.951109], [2.447901, 2.577723, 3.775049], [2.449311, 5.312743, 4.09228], [5.169051, 2.611102, 3.775049], [7.902661, -0.125328, 3.775049], [7.869283, 2.595822, 3.775049], [8.715669, 2.313693, 13.646222], [2.73003, 3.424109, 13.646222], [10.323584, 4.483046, 13.646222], [7.056275, 0.1568, 13.646222], [1.090146, 1.235247, 13.963454], [2.449311, 5.312743, 11.784931], [4.635667, 3.695446, 11.822282], [6.784939, 2.062438, 11.822282], [8.987006, 0.408056, 11.822282], [8.417947, 4.211709, 11.822282], [7.087378, 0.163186, 9.88173], [1.090146, 1.235247, 9.88173], [8.684567, 2.307308, 9.88173], [2.736415, 3.393007, 9.88173], [10.317198, 4.514148, 9.88173], [8.987006, 0.408056, 7.941179], [2.981285, 1.493379, 7.941179], [2.449311, 5.312743, 7.978529], [4.635667, 3.695446, 7.941179], [6.784939, 2.062438, 7.941179], [2.73003, 3.424109, 6.117239], [10.323584, 4.483046, 6.117239], [7.056275, 0.1568, 6.117239], [1.090146, 1.235247, 5.800007], [8.715669, 2.313693, 6.117239], [2.432621, -0.122508, 15.988412], [7.884562, 5.296053, 15.988412], [5.167641, -0.123918, 15.67118], [5.169051, 2.611102, 15.988412], [5.184331, 5.311333, 15.988412], [3.809609, 1.217271, 17.812352], [6.525674, -1.465108, 17.812352], [3.7905, 6.670776, 17.812352], [6.526807, 3.953578, 17.849702], [6.544783, 6.673041, 17.812352], [5.145281, 2.590051, 0.010557], [5.163281, 5.335103, 0.010557], [2.453672, -0.146278, 0.010557], [7.908332, 5.317104, 0.010557], [5.167641, -0.123918, 0.010557], [6.526807, 3.953578, 1.913758], [6.544783, 6.673041, 1.951109], [3.809609, 1.217271, 1.951109], [6.525674, -1.465108, 1.951109], [3.7905, 6.670776, 1.951109], [7.884562, 5.296053, 3.775049], [5.167641, -0.123918, 4.09228], [10.605713, 5.329432, 3.775049], [5.184331, 5.311333, 3.775049], [2.432621, -0.122508, 3.775049], [3.279008, -0.404637, 13.646222], [8.166691, 6.14244, 13.646222], [4.886923, 1.764716, 13.646222], [4.337945, 5.593462, 13.646222], [6.526807, 3.953578, 13.963454], [5.167641, -0.123918, 11.784931], [7.353997, -1.741215, 11.822282], [4.066608, 7.499099, 11.822282], [6.268675, 5.844717, 11.822282], [2.981285, 1.493379, 11.822282], [4.369047, 5.599847, 9.88173], [6.526807, 3.953578, 9.88173], [3.247905, -0.411023, 9.88173], [8.173077, 6.111337, 9.88173], [4.880537, 1.795818, 9.88173], [6.268675, 5.844717, 7.941179], [8.417947, 4.211709, 7.941179], [5.167641, -0.123918, 7.978529], [7.353997, -1.741215, 7.941179], [4.066608, 7.499099, 7.941179], [8.166691, 6.14244, 6.117239], [4.886923, 1.764716, 6.117239], [4.337945, 5.593462, 6.117239], [6.526807, 3.953578, 5.800007], [3.279008, -0.404637, 6.117239]]}, "relaxed_by_dft_angstrom": {"symbols": ["Ir", "Ir", "Ir", "Ir", "Ir", "Ir", "Ir", "Ir", "Ir", "Ir", "Ir", "Ir", "Ir", "Ir", "Ir", "Ir", "Ir", "Ir", "Ir", "Ir", "Ir", "Ir", "Ir", "Ir", "Ir", "Ir", "Ir", "Ir", "Ir", "Ir", "Ir", "Ir", "Ir", "Ir", "Ir", "Ir", "Ir", "Ir", "Ir", "Ir", "Ir", "Ir", "Ir", "Ir", "Ir", "Ir", "Ir", "Ir", "Ir", "Ir", "Ir", "Ir", "Ir", "Ir", "Ir", "Ir", "Ir", "Ir", "Ir", "Ir", "Ir", "Ir", "Ir", "Ir", "Ir", "Ir", "Ir", "Ir", "Ir", "Ir", "Ir", "Ir", "Ir", "Ir", "Ir", "Ir", "Ir", "Ir", "Ir", "Ir", "Ir", "Ir", "Ir", "Ir", "Ir", "Ir", "Ir", "Ir", "Ir", "Ir", "Ir", "Ir", "Ir", "Ir", "Ir", "Ir", "Ir", "Ir", "Ir", "Ir"], "cell": [[8.154992, -2.718331, 0.0], [2.718331, 8.154992, 0.0], [0.0, 0.0, 19.742347]], "positions": [[7.865153, 2.603709, 15.983726], [2.440014, 2.573593, 15.983726], [2.449311, 5.312743, 15.682297], [10.6136, 5.333562, 15.983726], [7.906791, -0.133215, 15.983726], [9.245065, 3.939714, 17.816156], [3.808549, 3.967441, 17.816156], [6.512943, 1.235319, 17.816156], [1.090145, 1.235247, 17.852716], [9.259001, 1.235174, 17.816156], [10.582597, 5.306765, 0.010557], [7.879994, -0.102212, 0.010557], [7.89195, 2.572706, 0.010557], [2.471017, 2.60039, 0.010557], [2.449311, 5.312743, 0.010557], [1.090145, 1.235247, 1.910745], [9.259001, 1.235174, 1.947305], [9.245065, 3.939714, 1.947305], [3.808549, 3.967441, 1.947305], [6.512943, 1.235319, 1.947305], [2.440014, 2.573593, 3.779735], [2.449311, 5.312743, 4.081163], [5.176938, 2.615231, 3.779735], [7.906791, -0.133215, 3.779735], [7.865153, 2.603709, 3.779735], [8.723705, 2.317525, 13.650908], [2.726198, 3.432145, 13.650908], [10.327416, 4.47501, 13.650908], [7.04824, 0.152968, 13.650908], [1.090145, 1.235247, 13.952337], [2.449311, 5.312743, 11.781919], [4.632236, 3.692879, 11.818478], [6.787506, 2.059006, 11.818478], [8.984439, 0.411487, 11.818478], [8.421378, 4.214276, 11.818478], [7.088279, 0.161693, 9.88173], [1.090145, 1.235247, 9.88173], [8.683665, 2.308801, 9.88173], [2.734922, 3.392105, 9.88173], [10.318692, 4.51505, 9.88173], [8.984439, 0.411487, 7.944983], [2.984717, 1.495946, 7.944983], [2.449311, 5.312743, 7.981542], [4.632236, 3.692879, 7.944983], [6.787506, 2.059006, 7.944983], [2.726198, 3.432145, 6.112553], [10.327416, 4.47501, 6.112553], [7.04824, 0.152968, 6.112553], [1.090145, 1.235247, 5.811124], [8.723705, 2.317525, 6.112553], [2.428492, -0.114621, 15.983726], [7.876675, 5.291924, 15.983726], [5.167641, -0.123918, 15.682297], [5.176938, 2.615231, 15.983726], [5.188461, 5.303446, 15.983726], [3.808404, 1.221383, 17.816156], [6.526879, -1.46922, 17.816156], [3.794613, 6.671981, 17.816156], [6.526807, 3.953578, 17.852716], [6.540671, 6.671836, 17.816156], [5.145935, 2.588434, 0.010557], [5.161664, 5.334449, 0.010557], [2.455289, -0.145625, 0.010557], [7.907679, 5.318721, 0.010557], [5.167641, -0.123918, 0.010557], [6.526807, 3.953578, 1.910745], [6.540671, 6.671836, 1.947305], [3.808404, 1.221383, 1.947305], [6.526879, -1.46922, 1.947305], [3.794613, 6.671981, 1.947305], [7.876675, 5.291924, 3.779735], [5.167641, -0.123918, 4.081163], [10.6136, 5.333562, 3.779735], [5.188461, 5.303446, 3.779735], [2.428492, -0.114621, 3.779735], [3.287043, -0.400805, 13.650908], [8.162859, 6.150475, 13.650908], [4.890755, 1.75668, 13.650908], [4.329909, 5.58963, 13.650908], [6.526807, 3.953578, 13.952337], [5.167641, -0.123918, 11.781919], [7.350566, -1.743783, 11.818478], [4.069175, 7.495668, 11.818478], [6.266108, 5.848149, 11.818478], [2.984717, 1.495946, 11.818478], [4.369949, 5.598354, 9.88173], [6.526807, 3.953578, 9.88173], [3.247004, -0.40953, 9.88173], [8.171584, 6.110436, 9.88173], [4.88203, 1.796719, 9.88173], [6.266108, 5.848149, 7.944983], [8.421378, 4.214276, 7.944983], [5.167641, -0.123918, 7.981542], [7.350566, -1.743783, 7.944983], [4.069175, 7.495668, 7.944983], [8.162859, 6.150475, 6.112553], [4.890755, 1.75668, 6.112553], [4.329909, 5.58963, 6.112553], [6.526807, 3.953578, 5.811124], [3.287043, -0.400805, 6.112553]]}}, {"cell": "Σ5(100) twist boundary with one Zn", "site": "in place of one Ir, 0.0 Å from site 2, 12 neighbours at 2.77–2.87 Å and the next at 3.84", "energy_from_the_grain_eV": -0.319, "k_mesh": [4, 4, 2], "energy_eV": -1186236.9423601264, "stress_GPa": [[1.0355, 0.0, -0.0], [0.0, 1.0355, 0.0], [-0.0, 0.0, -0.0525]], "total_site_moment_bohr_magnetons": 0.0, "start_made_by": "relaxation in the learned potential PET-OMat", "start_angstrom": {"symbols": ["Ir", "Ir", "Ir", "Ir", "Ir", "Ir", "Ir", "Ir", "Ir", "Ir", "Ir", "Ir", "Ir", "Ir", "Ir", "Ir", "Ir", "Ir", "Ir", "Ir", "Ir", "Ir", "Ir", "Ir", "Ir", "Ir", "Ir", "Ir", "Ir", "Ir", "Ir", "Ir", "Ir", "Ir", "Ir", "Ir", "Ir", "Ir", "Ir", "Ir", "Ir", "Ir", "Ir", "Ir", "Ir", "Ir", "Ir", "Ir", "Zn", "Ir", "Ir", "Ir", "Ir", "Ir", "Ir", "Ir", "Ir", "Ir", "Ir", "Ir", "Ir", "Ir", "Ir", "Ir", "Ir", "Ir", "Ir", "Ir", "Ir", "Ir", "Ir", "Ir", "Ir", "Ir", "Ir", "Ir", "Ir", "Ir", "Ir", "Ir", "Ir", "Ir", "Ir", "Ir", "Ir", "Ir", "Ir", "Ir", "Ir", "Ir", "Ir", "Ir", "Ir", "Ir", "Ir", "Ir", "Ir", "Ir", "Ir", "Ir"], "cell": [[8.154992, -2.718331, 0.0], [2.718331, 8.154992, 0.0], [0.0, 0.0, 19.742347]], "positions": [[7.866533, 2.607912, 15.989201], [2.440996, 2.576685, 15.988352], [2.450028, 5.316212, 15.686317], [10.614052, 5.337408, 15.988352], [7.907886, -0.129482, 15.988352], [9.245624, 3.944624, 17.821504], [3.809425, 3.969469, 17.821504], [6.515102, 1.238946, 17.821504], [1.090862, 1.238716, 17.856897], [9.259552, 1.23851, 17.821438], [10.58252, 5.31214, 0.016597], [7.882617, -0.097949, 0.016597], [7.898445, 2.581726, 0.017988], [2.472529, 2.601953, 0.016597], [2.450028, 5.316212, 0.011305], [1.090862, 1.238716, 1.929725], [9.261307, 1.240533, 1.956698], [9.239764, 3.941794, 1.945174], [3.815285, 3.972299, 1.945174], [6.512271, 1.244807, 1.945174], [2.440146, 2.586313, 3.773031], [2.450028, 5.316212, 4.08767], [5.180048, 2.616173, 3.786256], [7.898258, -0.130331, 3.773031], [7.868396, 2.60957, 3.786256], [8.722934, 2.31909, 13.656256], [2.726534, 3.436689, 13.656119], [10.328514, 4.477403, 13.656119], [7.047882, 0.156056, 13.656119], [1.090862, 1.238716, 13.955832], [2.450028, 5.316212, 11.788268], [4.631096, 3.70188, 11.823015], [6.782691, 2.060617, 11.823015], [8.98432, 0.414842, 11.823248], [8.423952, 4.212213, 11.823015], [7.091866, 0.16445, 9.886058], [1.090862, 1.238716, 9.877105], [8.684447, 2.317331, 9.892134], [2.734928, 3.392703, 9.886058], [10.320121, 4.521389, 9.886058], [8.987283, 0.414425, 7.948839], [2.984903, 1.497288, 7.948839], [2.450028, 5.316212, 7.989494], [4.632111, 3.697695, 7.955761], [6.786876, 2.061632, 7.955761], [2.743714, 3.437329, 6.110238], [10.311334, 4.476763, 6.110238], [7.047242, 0.173235, 6.110238], [1.090862, 1.238716, 5.788748], [8.724898, 2.311065, 6.121874], [2.428832, -0.111416, 15.988352], [7.876657, 5.296056, 15.989201], [5.168358, -0.12045, 15.686317], [5.17839, 2.618036, 15.989201], [5.188515, 5.306181, 15.989201], [3.808987, 1.225019, 17.821438], [6.52773, -1.465918, 17.821438], [3.795496, 6.675583, 17.821438], [6.527524, 3.957046, 17.856039], [6.539946, 6.675147, 17.821504], [5.152203, 2.586125, 0.017988], [5.156604, 5.332366, 0.017988], [2.4541, -0.14295, 0.016597], [7.902845, 5.327967, 0.017988], [5.168358, -0.12045, 0.011305], [6.527524, 3.957046, 1.916119], [6.542777, 6.669286, 1.945174], [3.811011, 1.223264, 1.956698], [6.525706, -1.464163, 1.956698], [3.793741, 6.673559, 1.956698], [7.874999, 5.297918, 3.786256], [5.168358, -0.12045, 4.08767], [10.614902, 5.32778, 3.773031], [5.186652, 5.304523, 3.786256], [2.43846, -0.110567, 3.773031], [3.288836, -0.396955, 13.656119], [8.16548, 6.152456, 13.656256], [4.889568, 1.761637, 13.656256], [4.332114, 5.595003, 13.656256], [6.527524, 3.957046, 13.958609], [5.168358, -0.12045, 11.788268], [7.351397, -1.741151, 11.823248], [4.070729, 7.499251, 11.823248], [6.272357, 5.853474, 11.823015], [2.985321, 1.500252, 11.823248], [4.370601, 5.596762, 9.892134], [6.527524, 3.957046, 9.894655], [3.244851, -0.405349, 9.886058], [8.16724, 6.11397, 9.892134], [4.887808, 1.800123, 9.892134], [6.268171, 5.852459, 7.955761], [8.422937, 4.216398, 7.955761], [5.168358, -0.12045, 7.989494], [7.351815, -1.738187, 7.948839], [4.067766, 7.499668, 7.948839], [8.173505, 6.15442, 6.121874], [4.881543, 1.759673, 6.121874], [4.33015, 5.603028, 6.121874], [6.527524, 3.957046, 5.816564], [3.289476, -0.414134, 6.110238]]}, "relaxed_by_dft_angstrom": {"symbols": ["Ir", "Ir", "Ir", "Ir", "Ir", "Ir", "Ir", "Ir", "Ir", "Ir", "Ir", "Ir", "Ir", "Ir", "Ir", "Ir", "Ir", "Ir", "Ir", "Ir", "Ir", "Ir", "Ir", "Ir", "Ir", "Ir", "Ir", "Ir", "Ir", "Ir", "Ir", "Ir", "Ir", "Ir", "Ir", "Ir", "Ir", "Ir", "Ir", "Ir", "Ir", "Ir", "Ir", "Ir", "Ir", "Ir", "Ir", "Ir", "Zn", "Ir", "Ir", "Ir", "Ir", "Ir", "Ir", "Ir", "Ir", "Ir", "Ir", "Ir", "Ir", "Ir", "Ir", "Ir", "Ir", "Ir", "Ir", "Ir", "Ir", "Ir", "Ir", "Ir", "Ir", "Ir", "Ir", "Ir", "Ir", "Ir", "Ir", "Ir", "Ir", "Ir", "Ir", "Ir", "Ir", "Ir", "Ir", "Ir", "Ir", "Ir", "Ir", "Ir", "Ir", "Ir", "Ir", "Ir", "Ir", "Ir", "Ir", "Ir"], "cell": [[8.154992, -2.718331, 0.0], [2.718331, 8.154992, 0.0], [0.0, 0.0, 19.742347]], "positions": [[7.86764, 2.607511, 15.990715], [2.441792, 2.576789, 15.987909], [2.450028, 5.316212, 15.685749], [10.613256, 5.337304, 15.987909], [7.907781, -0.128686, 15.987909], [9.246426, 3.946103, 17.821638], [3.808622, 3.96799, 17.821638], [6.51658, 1.238144, 17.821638], [1.090863, 1.238716, 17.856864], [9.259803, 1.239371, 17.821538], [10.581745, 5.312277, 0.015349], [7.882755, -0.097175, 0.015349], [7.896156, 2.581464, 0.02013], [2.473303, 2.601815, 0.015349], [2.450028, 5.316212, 0.01315], [1.090863, 1.238716, 1.924454], [9.263465, 1.240049, 1.956533], [9.242498, 3.944588, 1.949195], [3.81255, 3.969504, 1.949195], [6.515066, 1.242072, 1.949195], [2.441008, 2.582502, 3.780366], [2.450028, 5.316212, 4.082097], [5.179723, 2.613296, 3.78791], [7.902068, -0.129469, 3.780366], [7.871275, 2.609245, 3.78791], [8.721927, 2.321342, 13.655465], [2.726655, 3.437418, 13.65478], [10.328393, 4.476675, 13.65478], [7.047152, 0.156177, 13.65478], [1.090863, 1.238716, 13.953832], [2.450028, 5.316212, 11.786457], [4.632355, 3.700284, 11.821747], [6.784287, 2.061877, 11.821747], [8.983203, 0.416143, 11.821182], [8.422693, 4.213809, 11.821747], [7.092484, 0.165245, 9.8851], [1.090863, 1.238716, 9.883167], [8.685699, 2.32007, 9.888997], [2.735722, 3.392087, 9.8851], [10.319326, 4.522006, 9.8851], [8.992372, 0.411719, 7.947369], [2.982197, 1.492198, 7.947369], [2.450028, 5.316212, 7.982607], [4.626414, 3.70212, 7.953495], [6.78245, 2.055936, 7.953495], [2.748483, 3.439899, 6.104148], [10.306565, 4.474193, 6.104148], [7.044671, 0.178005, 6.104148], [1.090863, 1.238716, 5.805054], [8.719264, 2.305926, 6.123746], [2.428936, -0.112214, 15.987909], [7.877059, 5.297162, 15.990715], [5.168359, -0.12045, 15.685749], [5.177989, 2.616931, 15.990715], [5.187408, 5.306582, 15.990715], [3.809849, 1.224767, 17.821538], [6.526868, -1.465667, 17.821538], [3.795245, 6.674722, 17.821538], [6.527524, 3.957046, 17.856698], [6.538468, 6.675949, 17.821638], [5.151941, 2.588414, 0.02013], [5.158892, 5.332629, 0.02013], [2.453962, -0.143725, 0.015349], [7.903107, 5.325678, 0.02013], [5.168359, -0.12045, 0.01315], [6.527524, 3.957046, 1.920582], [6.539982, 6.67202, 1.949195], [3.810527, 1.221106, 1.956533], [6.526191, -1.462005, 1.956533], [3.791583, 6.674044, 1.956533], [7.875326, 5.300797, 3.78791], [5.168359, -0.12045, 4.082097], [10.61404, 5.33159, 3.780366], [5.183773, 5.304848, 3.78791], [2.434649, -0.11143, 3.780366], [3.289565, -0.397077, 13.65478], [8.163229, 6.151449, 13.655465], [4.89182, 1.762643, 13.655465], [4.333121, 5.592751, 13.655465], [6.527524, 3.957046, 13.963806], [5.168359, -0.12045, 11.786457], [7.350097, -1.742267, 11.821182], [4.071845, 7.49795, 11.821182], [6.270761, 5.852215, 11.821747], [2.98662, 1.501367, 11.821182], [4.36935, 5.594023, 9.888997], [6.527524, 3.957046, 9.896202], [3.244234, -0.406144, 9.8851], [8.164501, 6.115221, 9.888997], [4.890547, 1.798872, 9.888997], [6.272598, 5.858156, 7.953495], [8.428634, 4.211973, 7.953495], [5.168359, -0.12045, 7.982607], [7.35452, -1.733098, 7.947369], [4.062676, 7.502373, 7.947369], [8.178644, 6.148786, 6.123746], [4.876404, 1.765306, 6.123746], [4.335784, 5.608167, 6.123746], [6.527524, 3.957046, 5.825502], [3.292046, -0.418904, 6.104148]]}}, {"cell": "Σ5(100) twist boundary with one Zn", "site": "in place of one Ir, 0.0 Å from site 1, with like sites only 2.50 Å apart, 10 neighbours at 2.49–2.79 Å and the next at 3.44", "energy_from_the_grain_eV": -0.304, "k_mesh": [4, 4, 2], "energy_eV": -1186236.9257577993, "stress_GPa": [[1.201, 0.0303, 0.0145], [0.0303, 1.3272, 0.0146], [0.0145, 0.0146, 0.3607]], "total_site_moment_bohr_magnetons": 0.0, "start_made_by": "relaxation in the learned potential PET-OMat", "start_angstrom": {"symbols": ["Ir", "Ir", "Ir", "Ir", "Ir", "Ir", "Ir", "Ir", "Ir", "Ir", "Ir", "Ir", "Ir", "Ir", "Ir", "Ir", "Ir", "Ir", "Ir", "Ir", "Ir", "Ir", "Ir", "Ir", "Ir", "Ir", "Ir", "Ir", "Ir", "Ir", "Ir", "Ir", "Ir", "Ir", "Ir", "Ir", "Ir", "Ir", "Ir", "Ir", "Ir", "Ir", "Ir", "Ir", "Ir", "Ir", "Ir", "Zn", "Ir", "Ir", "Ir", "Ir", "Ir", "Ir", "Ir", "Ir", "Ir", "Ir", "Ir", "Ir", "Ir", "Ir", "Ir", "Ir", "Ir", "Ir", "Ir", "Ir", "Ir", "Ir", "Ir", "Ir", "Ir", "Ir", "Ir", "Ir", "Ir", "Ir", "Ir", "Ir", "Ir", "Ir", "Ir", "Ir", "Ir", "Ir", "Ir", "Ir", "Ir", "Ir", "Ir", "Ir", "Ir", "Ir", "Ir", "Ir", "Ir", "Ir", "Ir", "Ir"], "cell": [[8.154992, -2.718331, 0.0], [2.718331, 8.154992, 0.0], [0.0, 0.0, 19.742347]], "positions": [[7.868783, 2.604801, 15.989793], [2.442373, 2.57553, 15.987474], [2.451989, 5.315652, 15.683146], [10.616869, 5.334364, 15.989732], [7.910101, -0.132215, 15.988192], [9.249562, 3.94049, 17.822294], [3.812763, 3.969035, 17.822121], [6.516339, 1.236462, 17.822138], [1.093184, 1.236674, 17.858209], [9.262127, 1.23598, 17.822022], [10.585681, 5.305824, 0.016197], [7.88272, -0.101458, 0.017722], [7.896342, 2.573816, 0.018546], [2.475443, 2.603204, 0.015241], [2.451865, 5.311214, 0.019303], [1.098951, 1.230785, 1.908586], [9.265633, 1.238421, 1.957135], [9.249177, 3.940706, 1.958796], [3.814216, 3.964989, 1.958646], [6.515272, 1.231797, 1.962692], [2.437377, 2.56469, 3.797649], [2.460032, 5.316788, 4.071249], [5.187029, 2.606674, 3.78721], [7.929406, -0.140806, 3.775922], [7.867786, 2.595087, 3.794008], [8.721649, 2.32309, 13.653941], [2.721429, 3.437849, 13.652331], [10.326908, 4.481941, 13.654105], [7.045823, 0.159197, 13.657297], [1.089623, 1.238875, 13.955994], [2.441485, 5.329327, 11.779091], [4.615027, 3.694041, 11.813162], [6.784259, 2.064697, 11.822632], [8.980504, 0.418301, 11.820907], [8.418416, 4.220608, 11.826559], [7.084922, 0.166294, 9.864326], [1.083614, 1.244036, 9.883103], [8.675367, 2.310181, 9.883047], [2.731635, 3.396734, 9.882657], [10.319158, 4.516404, 9.892911], [8.978166, 0.422032, 7.95377], [2.977703, 1.498606, 7.943395], [2.449451, 5.329048, 7.995541], [4.626575, 3.69495, 7.951501], [6.783333, 2.071543, 7.949897], [2.709429, 3.446698, 6.125249], [10.324199, 4.490946, 6.123518], [7.024995, 0.18632, 6.065611], [1.092048, 1.220199, 5.853947], [8.746795, 2.336097, 6.110536], [2.432467, -0.113609, 15.98991], [7.880745, 5.293485, 15.988001], [5.169615, -0.121023, 15.686273], [5.179716, 2.616717, 15.98878], [5.192555, 5.304772, 15.985994], [3.811827, 1.223182, 17.822293], [6.529211, -1.468608, 17.822205], [3.799269, 6.6721, 17.820899], [6.530067, 3.955064, 17.8586], [6.542192, 6.672762, 17.822238], [5.151947, 2.590475, 0.017606], [5.165587, 5.336267, 0.019827], [2.454565, -0.141521, 0.020635], [7.911532, 5.318848, 0.01626], [5.170242, -0.123405, 0.016104], [6.534121, 3.951269, 1.922619], [6.540497, 6.669499, 1.949266], [3.810737, 1.226821, 1.953571], [6.527312, -1.466143, 1.959176], [3.79365, 6.67082, 1.957608], [7.879688, 5.29996, 3.785538], [5.187808, -0.128365, 4.077947], [10.616826, 5.349619, 3.793353], [5.194167, 5.302214, 3.78776], [2.432641, -0.11758, 3.778049], [3.286347, -0.395423, 13.653863], [8.160739, 6.156752, 13.655008], [4.887757, 1.764224, 13.653418], [4.327341, 5.592322, 13.653434], [6.526529, 3.957729, 13.955431], [5.165941, -0.118184, 11.785112], [7.349799, -1.737028, 11.822982], [4.078142, 7.502467, 11.817371], [6.265439, 5.841726, 11.819059], [2.981999, 1.500856, 11.824653], [4.370402, 5.605756, 9.89122], [6.52517, 3.964577, 9.888367], [3.245677, -0.40192, 9.883912], [8.176891, 6.120456, 9.882127], [4.884284, 1.800551, 9.879082], [6.266347, 5.851325, 7.953471], [8.423073, 4.222108, 7.949929], [5.168633, -0.11578, 7.988636], [7.351581, -1.733483, 7.939562], [4.071573, 7.507331, 7.946722], [8.139116, 6.14932, 6.122772], [4.863443, 1.771712, 6.112161], [4.328302, 5.593045, 6.118144], [6.52513, 3.940078, 5.82947], [3.300318, -0.399247, 6.110058]]}, "relaxed_by_dft_angstrom": {"symbols": ["Ir", "Ir", "Ir", "Ir", "Ir", "Ir", "Ir", "Ir", "Ir", "Ir", "Ir", "Ir", "Ir", "Ir", "Ir", "Ir", "Ir", "Ir", "Ir", "Ir", "Ir", "Ir", "Ir", "Ir", "Ir", "Ir", "Ir", "Ir", "Ir", "Ir", "Ir", "Ir", "Ir", "Ir", "Ir", "Ir", "Ir", "Ir", "Ir", "Ir", "Ir", "Ir", "Ir", "Ir", "Ir", "Ir", "Ir", "Zn", "Ir", "Ir", "Ir", "Ir", "Ir", "Ir", "Ir", "Ir", "Ir", "Ir", "Ir", "Ir", "Ir", "Ir", "Ir", "Ir", "Ir", "Ir", "Ir", "Ir", "Ir", "Ir", "Ir", "Ir", "Ir", "Ir", "Ir", "Ir", "Ir", "Ir", "Ir", "Ir", "Ir", "Ir", "Ir", "Ir", "Ir", "Ir", "Ir", "Ir", "Ir", "Ir", "Ir", "Ir", "Ir", "Ir", "Ir", "Ir", "Ir", "Ir", "Ir", "Ir"], "cell": [[8.154992, -2.718331, 0.0], [2.718331, 8.154992, 0.0], [0.0, 0.0, 19.742347]], "positions": [[7.869654, 2.605238, 15.988777], [2.444015, 2.576686, 15.987782], [2.453188, 5.31194, 15.684028], [10.617765, 5.334286, 15.989891], [7.908193, -0.131369, 15.98816], [9.24914, 3.94012, 17.822299], [3.811638, 3.971631, 17.821376], [6.516954, 1.237444, 17.823095], [1.094145, 1.239513, 17.85753], [9.26217, 1.236807, 17.822488], [10.585995, 5.308937, 0.017254], [7.882565, -0.102001, 0.01992], [7.897497, 2.573152, 0.018268], [2.475698, 2.603597, 0.019206], [2.45205, 5.311923, 0.020532], [1.10009, 1.234833, 1.91922], [9.266907, 1.23826, 1.959025], [9.249666, 3.944954, 1.956127], [3.815992, 3.96957, 1.957126], [6.51173, 1.233131, 1.960291], [2.445375, 2.566822, 3.798817], [2.460581, 5.313686, 4.069231], [5.190231, 2.608476, 3.787715], [7.921565, -0.127641, 3.783286], [7.867426, 2.596159, 3.787621], [8.720316, 2.323682, 13.652335], [2.723877, 3.435, 13.650323], [10.32561, 4.479208, 13.657532], [7.047971, 0.159709, 13.655038], [1.093362, 1.241305, 13.952908], [2.442512, 5.327533, 11.778476], [4.618439, 3.693835, 11.812123], [6.784105, 2.066025, 11.819539], [8.979798, 0.416789, 11.819049], [8.419694, 4.220431, 11.826055], [7.08408, 0.164749, 9.870497], [1.082677, 1.242085, 9.88061], [8.675549, 2.30793, 9.882945], [2.73493, 3.393853, 9.879972], [10.318198, 4.509797, 9.893414], [8.978415, 0.420926, 7.952089], [2.976163, 1.494246, 7.939933], [2.446461, 5.3289, 7.994617], [4.62793, 3.693613, 7.946654], [6.779273, 2.068909, 7.943997], [2.71023, 3.44608, 6.124853], [10.32972, 4.491272, 6.123159], [7.028091, 0.181026, 6.081986], [1.089308, 1.223896, 5.854879], [8.74829, 2.333999, 6.100682], [2.431065, -0.114335, 15.989356], [7.881309, 5.296132, 15.989846], [5.170223, -0.121208, 15.684642], [5.180784, 2.61648, 15.98967], [5.189446, 5.306692, 15.987667], [3.812091, 1.222808, 17.820264], [6.529398, -1.468523, 17.823183], [3.798855, 6.675237, 17.82213], [6.531029, 3.955958, 17.8591], [6.54216, 6.674426, 17.823395], [5.149137, 2.591468, 0.015815], [5.164262, 5.338299, 0.022015], [2.455462, -0.142157, 0.018879], [7.910896, 5.320443, 0.017288], [5.17045, -0.122102, 0.01689], [6.534671, 3.95168, 1.919088], [6.542542, 6.672549, 1.952507], [3.811955, 1.224068, 1.954722], [6.527991, -1.46001, 1.963833], [3.792752, 6.67504, 1.960867], [7.876522, 5.300187, 3.781998], [5.189081, -0.124983, 4.091701], [10.60973, 5.350219, 3.794508], [5.194624, 5.303475, 3.790414], [2.428781, -0.113105, 3.783342], [3.286033, -0.394085, 13.654986], [8.159748, 6.154936, 13.655256], [4.886796, 1.767183, 13.651798], [4.32897, 5.591859, 13.652759], [6.526596, 3.961346, 13.960092], [5.166675, -0.118021, 11.784266], [7.349123, -1.739359, 11.821859], [4.076191, 7.502438, 11.819311], [6.265049, 5.841782, 11.818049], [2.984187, 1.500689, 11.820997], [4.372378, 5.606159, 9.892892], [6.527189, 3.965868, 9.884721], [3.242919, -0.401879, 9.883716], [8.176414, 6.119142, 9.880569], [4.88628, 1.798425, 9.873718], [6.27118, 5.846241, 7.950994], [8.423476, 4.213277, 7.944585], [5.170021, -0.12367, 7.984861], [7.350972, -1.737686, 7.937561], [4.069457, 7.510938, 7.947086], [8.137912, 6.141467, 6.118225], [4.85548, 1.772634, 6.109525], [4.326341, 5.59439, 6.120205], [6.52004, 3.933779, 5.833796], [3.30262, -0.406134, 6.107851]]}}, {"cell": "Σ5(100) twist boundary with one Zn", "site": "in place of one Ir, 0.0 Å from site 3, with like sites only 2.70 Å apart, 12 neighbours at 2.65–2.87 Å and the next at 3.76", "energy_from_the_grain_eV": -0.055, "k_mesh": [4, 4, 2], "energy_eV": -1186236.67790506, "stress_GPa": [[1.2573, -0.0017, 0.1021], [-0.0017, 1.3358, -0.1575], [0.1021, -0.1575, 0.1128]], "total_site_moment_bohr_magnetons": 0.0, "start_made_by": "relaxation in the learned potential PET-OMat", "start_angstrom": {"symbols": ["Ir", "Ir", "Ir", "Ir", "Ir", "Ir", "Ir", "Ir", "Ir", "Ir", "Ir", "Ir", "Ir", "Ir", "Ir", "Ir", "Ir", "Ir", "Ir", "Ir", "Ir", "Ir", "Ir", "Ir", "Ir", "Ir", "Ir", "Ir", "Ir", "Ir", "Ir", "Ir", "Zn", "Ir", "Ir", "Ir", "Ir", "Ir", "Ir", "Ir", "Ir", "Ir", "Ir", "Ir", "Ir", "Ir", "Ir", "Ir", "Ir", "Ir", "Ir", "Ir", "Ir", "Ir", "Ir", "Ir", "Ir", "Ir", "Ir", "Ir", "Ir", "Ir", "Ir", "Ir", "Ir", "Ir", "Ir", "Ir", "Ir", "Ir", "Ir", "Ir", "Ir", "Ir", "Ir", "Ir", "Ir", "Ir", "Ir", "Ir", "Ir", "Ir", "Ir", "Ir", "Ir", "Ir", "Ir", "Ir", "Ir", "Ir", "Ir", "Ir", "Ir", "Ir", "Ir", "Ir", "Ir", "Ir", "Ir", "Ir"], "cell": [[8.154992, -2.718331, 0.0], [2.718331, 8.154992, 0.0], [0.0, 0.0, 19.742347]], "positions": [[7.856719, 2.610601, 15.985563], [2.436726, 2.579104, 15.989075], [2.440169, 5.319209, 15.682732], [10.609482, 5.343024, 15.98621], [7.90334, -0.122447, 15.987086], [9.241637, 3.945057, 17.819935], [3.805366, 3.971216, 17.819949], [6.508096, 1.24152, 17.819502], [1.0871, 1.240054, 17.856306], [9.254204, 1.23863, 17.81869], [10.580881, 5.31115, 0.016389], [7.877487, -0.097109, 0.016283], [7.890126, 2.577896, 0.014778], [2.468729, 2.60458, 0.015234], [2.447078, 5.317207, 0.014187], [1.087895, 1.238728, 1.916835], [9.257621, 1.239206, 1.951782], [9.243539, 3.943326, 1.952244], [3.807265, 3.971352, 1.951572], [6.511868, 1.239807, 1.953512], [2.439377, 2.577996, 3.783451], [2.449401, 5.317884, 4.085575], [5.17577, 2.619454, 3.785914], [7.908516, -0.129665, 3.785575], [7.865471, 2.607809, 3.785547], [8.721598, 2.320187, 13.659285], [2.729848, 3.434233, 13.656788], [10.333, 4.48696, 13.65365], [7.056671, 0.164589, 13.647978], [1.104279, 1.242526, 13.957397], [2.425573, 5.316616, 11.791882], [4.629992, 3.70058, 11.827883], [6.783627, 2.094297, 11.804953], [8.982083, 0.402901, 11.828438], [8.437916, 4.210774, 11.824003], [7.095941, 0.154637, 9.876821], [1.096837, 1.238212, 9.885876], [8.699075, 2.305609, 9.868838], [2.742956, 3.392885, 9.888661], [10.320364, 4.517556, 9.88584], [8.988733, 0.409783, 7.946961], [2.985072, 1.497002, 7.948485], [2.455932, 5.311873, 7.986584], [4.639164, 3.691095, 7.948208], [6.793053, 2.056675, 7.964134], [2.731309, 3.433947, 6.11478], [10.331527, 4.484696, 6.122591], [7.051753, 0.152674, 6.118143], [1.102996, 1.23751, 5.820871], [8.726831, 2.320876, 6.1165], [2.429266, -0.109937, 15.98784], [7.876074, 5.304225, 15.994905], [5.169737, -0.118626, 15.684384], [5.175847, 2.618924, 15.98122], [5.184498, 5.312723, 15.992439], [3.805117, 1.227643, 17.821009], [6.526621, -1.461819, 17.823468], [3.78921, 6.675649, 17.816931], [6.52186, 3.961276, 17.857706], [6.537654, 6.678637, 17.82454], [5.144356, 2.593609, 0.015514], [5.158894, 5.340209, 0.016108], [2.45118, -0.140955, 0.015552], [7.905813, 5.323251, 0.015951], [5.165235, -0.11845, 0.016863], [6.525552, 3.957231, 1.915643], [6.538902, 6.675984, 1.95197], [3.806254, 1.225764, 1.952331], [6.525414, -1.464644, 1.953801], [3.793102, 6.6759, 1.9532], [7.875376, 5.295932, 3.783936], [5.168366, -0.119298, 4.086507], [10.613177, 5.337044, 3.786639], [5.187312, 5.306648, 3.784384], [2.429195, -0.111621, 3.785314], [3.292898, -0.40311, 13.654836], [8.162167, 6.149961, 13.654947], [4.898196, 1.756332, 13.648107], [4.324424, 5.590946, 13.65667], [6.517531, 3.976788, 13.9751], [5.162824, -0.12952, 11.781731], [7.353618, -1.718241, 11.830405], [4.073666, 7.500782, 11.822491], [6.270261, 5.823715, 11.828408], [3.016368, 1.4975, 11.827105], [4.37201, 5.596833, 9.88956], [6.527049, 3.96237, 9.877181], [3.251402, -0.413717, 9.886081], [8.175688, 6.108797, 9.888854], [4.878275, 1.788138, 9.875694], [6.2705, 5.850232, 7.953801], [8.421512, 4.212873, 7.949239], [5.172845, -0.123154, 7.987529], [7.354842, -1.74889, 7.94902], [4.074697, 7.49591, 7.949969], [8.165715, 6.15121, 6.116225], [4.895557, 1.755629, 6.11926], [4.328551, 5.591764, 6.121165], [6.524853, 3.955908, 5.816055], [3.293026, -0.407242, 6.11847]]}, "relaxed_by_dft_angstrom": {"symbols": ["Ir", "Ir", "Ir", "Ir", "Ir", "Ir", "Ir", "Ir", "Ir", "Ir", "Ir", "Ir", "Ir", "Ir", "Ir", "Ir", "Ir", "Ir", "Ir", "Ir", "Ir", "Ir", "Ir", "Ir", "Ir", "Ir", "Ir", "Ir", "Ir", "Ir", "Ir", "Ir", "Zn", "Ir", "Ir", "Ir", "Ir", "Ir", "Ir", "Ir", "Ir", "Ir", "Ir", "Ir", "Ir", "Ir", "Ir", "Ir", "Ir", "Ir", "Ir", "Ir", "Ir", "Ir", "Ir", "Ir", "Ir", "Ir", "Ir", "Ir", "Ir", "Ir", "Ir", "Ir", "Ir", "Ir", "Ir", "Ir", "Ir", "Ir", "Ir", "Ir", "Ir", "Ir", "Ir", "Ir", "Ir", "Ir", "Ir", "Ir", "Ir", "Ir", "Ir", "Ir", "Ir", "Ir", "Ir", "Ir", "Ir", "Ir", "Ir", "Ir", "Ir", "Ir", "Ir", "Ir", "Ir", "Ir", "Ir", "Ir"], "cell": [[8.154992, -2.718331, 0.0], [2.718331, 8.154992, 0.0], [0.0, 0.0, 19.742347]], "positions": [[7.85697, 2.612292, 15.983952], [2.435808, 2.578302, 15.989039], [2.443064, 5.323338, 15.687344], [10.604038, 5.34334, 15.985922], [7.90082, -0.117524, 15.986886], [9.238721, 3.944759, 17.818522], [3.801344, 3.972325, 17.819275], [6.502911, 1.240507, 17.817513], [1.083892, 1.238793, 17.854154], [9.250066, 1.236749, 17.816177], [10.578187, 5.309071, 0.014938], [7.875687, -0.096896, 0.015079], [7.886231, 2.577565, 0.013904], [2.465314, 2.603854, 0.013975], [2.441993, 5.315721, 0.01433], [1.084184, 1.237257, 1.915804], [9.254859, 1.238136, 1.952947], [9.24101, 3.942728, 1.952446], [3.803517, 3.969666, 1.951518], [6.508862, 1.23949, 1.953187], [2.436873, 2.577894, 3.781837], [2.449385, 5.318047, 4.082014], [5.17187, 2.617366, 3.786078], [7.903565, -0.129371, 3.784723], [7.862359, 2.607549, 3.786857], [8.730862, 2.324918, 13.661498], [2.731272, 3.431545, 13.656613], [10.331437, 4.485883, 13.651309], [7.06032, 0.15991, 13.648386], [1.097326, 1.240716, 13.956409], [2.432789, 5.319594, 11.79005], [4.639309, 3.698625, 11.832904], [6.789615, 2.097887, 11.825353], [8.985424, 0.406449, 11.832819], [8.441216, 4.208691, 11.820135], [7.095673, 0.162826, 9.879144], [1.101227, 1.241658, 9.883963], [8.697837, 2.305561, 9.868646], [2.748845, 3.393476, 9.888479], [10.318769, 4.521414, 9.884346], [8.990698, 0.410487, 7.948673], [2.986602, 1.501794, 7.94919], [2.464916, 5.309955, 7.984441], [4.64197, 3.692275, 7.947664], [6.797778, 2.057804, 7.962899], [2.733211, 3.432129, 6.112495], [10.334512, 4.488132, 6.12459], [7.056774, 0.15227, 6.119423], [1.107488, 1.233726, 5.820004], [8.731588, 2.322812, 6.117406], [2.424421, -0.110972, 15.983716], [7.873673, 5.305254, 15.995745], [5.166614, -0.116554, 15.692742], [5.170697, 2.625341, 15.980669], [5.185635, 5.31492, 15.992829], [3.803383, 1.225794, 17.817859], [6.524558, -1.462094, 17.822737], [3.785053, 6.674877, 17.815121], [6.520985, 3.959848, 17.857608], [6.536535, 6.679411, 17.823188], [5.139488, 2.592522, 0.013014], [5.15544, 5.340064, 0.013721], [2.449, -0.141225, 0.013606], [7.902788, 5.322716, 0.015493], [5.16255, -0.118659, 0.016301], [6.522088, 3.95746, 1.915345], [6.536402, 6.675476, 1.950551], [3.804099, 1.224874, 1.952507], [6.523002, -1.465013, 1.953041], [3.789106, 6.674798, 1.951466], [7.871266, 5.295431, 3.782695], [5.165932, -0.122195, 4.087588], [10.610176, 5.335258, 3.786446], [5.181867, 5.306342, 3.781082], [2.426192, -0.114419, 3.785094], [3.293337, -0.405208, 13.65462], [8.168465, 6.146834, 13.65859], [4.894108, 1.749285, 13.651185], [4.324489, 5.589999, 13.657259], [6.513794, 3.978127, 13.973034], [5.168766, -0.129181, 11.786574], [7.360192, -1.716892, 11.82598], [4.074791, 7.499387, 11.822456], [6.273467, 5.820085, 11.829062], [3.015058, 1.493116, 11.82344], [4.373631, 5.596022, 9.89099], [6.532674, 3.955855, 9.878265], [3.257496, -0.416837, 9.885886], [8.177689, 6.107856, 9.885889], [4.888242, 1.785316, 9.881543], [6.274281, 5.85506, 7.951337], [8.423391, 4.214495, 7.945802], [5.173525, -0.119413, 7.986886], [7.354722, -1.751196, 7.950131], [4.077999, 7.49854, 7.95183], [8.171642, 6.153176, 6.113131], [4.896336, 1.756475, 6.120078], [4.333617, 5.596048, 6.121286], [6.527025, 3.958397, 5.82446], [3.293803, -0.404698, 6.120398]]}}], "run_times": ["r²SCAN equation of state in the DFT code (1 atoms): 7 s on 16 vCPUs (AMD EPYC).", "vibrations with the learned potential PET-OMat (108 atoms): 88 s on 16 vCPUs (AMD EPYC).", "search for sites, and vibrations, with the learned potential PET-OMat, 4 runs (88 to 108 atoms): 137 to 223 s each on 16 vCPUs (AMD EPYC, Intel Xeon).", "r²SCAN relaxation, 14 runs (88 to 108 atoms): 32 to 881 s each on 16 vCPUs (AMD EPYC, Intel Xeon).", "search for the boundary's structure with the learned potential PET-OMat, 3 runs (88 to 100 atoms): 63 to 69 s each on 16 vCPUs (AMD EPYC)."]}